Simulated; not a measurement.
{"material": "P in Al at 800 K", "family": "solutes at the grain boundaries of a chip's metals", "design": {"metal": "Al", "solute": "P", "kelvin": 800}, "subject": "A solute's segregation to high-angle grain boundaries of a metal", "method": "The DFT code: r²SCAN with PAW at 420 eV and Gaussian smearing of 0.2 eV, extrapolated to none, with spin where the host is Ni, and a starting spin on solutes that may keep one. One solute lies in a cube of 108 atoms, or at one of three high-angle boundaries in a periodic bicrystal of 88 to 100. The learned potential PET-OMat (or PET-MAD, for O and F in Ni) picks up to four sites at each, and DFT relaxes them. The boundaries' widths, the harmonic vibrations and the thermal expansion come from such a potential. White and Coghlan's isotherm combines the sites. Each energy is corrected, from DFT's stress, for the strain that the cell would release if the grain could swell or the boundary widen. The boundary's stiffness is the potential's.", "check_against_measurements": {"summary": "Fourteen pairs, eleven in Cu or Ni and one each in Al, Pt and Nb, were compared with tracer diffusion, Auger spectra, microanalysis and boundary energies (among them Divinski and co-workers' on Ag, Bi, Ge and Ni in Cu), whose methods can differ by 0.3 eV, and by 0.9 for Fe in Cu. The change between two solutes, which was tested only in Cu and Ni, was 0.28 eV off, against 0.46 for predicting no change (in Cu alone, 0.27 against 0.34), with 17 of 18 large changes in the right direction, and our values were on average 0.2 eV too strong, and up to 0.5, or 0.7 for Co in Nb, a metal that isn't offered because one of our boundaries in it is unsound. The measured values were about 0.6 of ours, so the error grows with the strength, and none stronger than −1.1 eV was checked outside Fe. In Fe, which isn't offered, ten pairs did worse than predicting no change (0.55 against 0.35). Six more pairs, whose measurements are probably only bounds, came out 0.2 to 0.7 eV stronger than those, and nothing checks a solute in Ag, the deepest site or the added volume. The clean boundaries' energies, which the reports print, failed a check against hot metals (0.92 J/m² in Cu, against 0.63).", "properties": {"free energy of segregation to the boundaries": {"bar": "missed, with an error in a change of 0.28 eV on the fourteen pairs that we picked after seeing the measurements and before calculating, which is just at the bar and beats the 0.46 of predicting no change, and of 0.47 eV, with 12 of 18 large changes in the right direction, under the rules as first written, where predicting no change gives 0.39", "least_change_taken_as_resolved": "0.55 eV"}}, "failed": {"a clean boundary's energy": "an error in a change of 0.60 in the logarithm, against a bar of 0.30 and 0.50 for predicting no change"}}, "limits": "Three ordered boundaries stand for a polycrystal's. The sites fill independently, so solutes neither attract nor repel one another, beyond their own images 7 to 10 Å away. Whether the solute would dissolve or precipitate isn't tested. A site is set aside if the boundary rebuilds around it and stays so without the solute. In the small cell one grain can slide about 1 Å towards a solute. Such sites are kept, and their number is rough. A solute with no preference comes out near −0.05 eV, since the sites that are counted can make several monolayers. A solute with spin starts from one state in each cell, and no lower one is sought. In test cells of non-magnetic metals, of which only Cu's had a grain boundary, other starts lowered none by more than 0.13 eV, except Co in Au (0.7 eV).", "values": [{"property": "volume that one dissolved atom adds", "value": -1.708, "unit": "Å³"}, {"property": "free energy of segregation to the boundaries", "value": -0.545, "unit": "eV"}, {"property": "segregation energy at the deepest site that was calculated", "value": -0.778, "unit": "eV"}], "free_energy_of_segregation_eV_by_kelvin": {"400": -0.613, "500": -0.593, "600": -0.575, "700": -0.559, "800": -0.545, "900": -0.533}, "report": "Al is fcc here, with a = 3.993 Å and a bulk modulus of 92 GPa.\nIn the grain, P (in place of one Al, 12 neighbours at 2.72–2.90 Å and the next at 3.92) changes the volume by -1.71 Å³, or -11% of one Al atom's. The learned potential PET-OMat relaxed that cell, and r²SCAN relaxed it further.\nThe energy to move one P from the grain to each site, without vibrations, so that a negative one attracts it. The learned potential PET-OMat picked and first relaxed these sites, and r²SCAN in the DFT code relaxed them further wherever its forces asked for that. A site's number names a place in that clean boundary, and is the same for every solute in this metal. Its count can take in other sites that are nearly alike.\n  Σ5(210) tilt, clean 0.66 J/m² at 0 K:\n    -0.76 eV, counted as 5.6 sites/nm² (interstitial, 9 neighbours at 2.42–2.94 Å and the next at 3.35)\n    -0.71 eV, counted as 11.2 sites/nm² (in place of one Al, 0.7 Å from site 1, with like sites only 2.54 Å apart, 5 neighbours at 2.39–2.69 Å and the next at 3.02)\n    -0.62 eV, counted as 5.6 sites/nm² (interstitial, 7 neighbours at 2.39–2.79 Å and the next at 3.42)\n  Σ9(221) tilt, clean 0.61 J/m² at 0 K:\n    -0.78 eV, counted as 4.2 sites/nm² (interstitial, with like sites only 2.81 Å apart, 5 neighbours at 2.36–2.67 Å and the next at 3.07)\n    -0.66 eV, counted as 4.2 sites/nm² (interstitial, with like sites only 2.81 Å apart, 6 neighbours at 2.35–2.96 Å and the next at 3.43)\n    -0.65 eV, counted as 4.2 sites/nm² (interstitial, with the grains slid, 8 neighbours at 2.36–2.95 Å and the next at 3.66)\n    -0.56 eV, counted as 4.2 sites/nm² (in place of one Al, with the grains slid, 8 neighbours at 2.56–2.84 Å and the next at 3.33)\n  Σ5(100) twist, clean 0.49 J/m² at 0 K:\n    -0.53 eV, counted as 20.1 sites/nm² (in place of one Al, 0.2 Å from site 1, with like sites only 2.62 Å apart, 10 neighbours at 2.50–3.19 Å and the next at 3.76)\n    -0.31 eV, counted as 5.0 sites/nm² (in place of one Al, 0.6 Å from site 2, 4 neighbours at 2.53 Å and the next at 2.98)\n    -0.09 eV, counted as 20.1 sites/nm² (in place of one Al, 0.7 Å from site 3, with like sites only 2.79 Å apart, 6 neighbours at 2.48–2.67 Å and the next at 3.12)\n    +0.08 eV, counted as 20.1 sites/nm² (interstitial, with like sites only 2.58 Å apart, 7 neighbours at 2.35–2.93 Å and the next at 3.28)\nTo the three boundaries together, at 800 K and a quarter of a monolayer, the free energy of segregation is -0.55 eV. It would be -0.69 without the vibrations and thermal expansion, which are the learned potential's, on the structures that it relaxed.", "cells": [{"cell": "clean grain", "dft_version": "0.2.0", "k_mesh": [8, 8, 8], "energy_eV": -58364.29508489518, "stress_GPa": [[-0.036, 0.0, -0.0], [0.0, -0.036, 0.0], [-0.0, 0.0, -0.036]], "total_site_moment_bohr_magnetons": 0.0, "start_made_by": "the ideal lattice", "start_angstrom": {"symbols": ["Al", "Al", "Al", "Al", "Al", "Al", "Al", "Al", "Al", "Al", "Al", "Al", "Al", "Al", "Al", "Al", "Al", "Al", "Al", "Al", "Al", "Al", "Al", "Al", "Al", "Al", "Al", "Al", "Al", "Al", "Al", "Al", "Al", "Al", "Al", "Al", "Al", "Al", "Al", "Al", "Al", "Al", "Al", "Al", "Al", "Al", "Al", "Al", "Al", "Al", "Al", "Al", "Al", "Al", "Al", "Al", "Al", "Al", "Al", "Al", "Al", "Al", "Al", "Al", "Al", "Al", "Al", "Al", "Al", "Al", "Al", "Al", "Al", "Al", "Al", "Al", "Al", "Al", "Al", "Al", "Al", "Al", "Al", "Al", "Al", "Al", "Al", "Al", "Al", "Al", "Al", "Al", "Al", "Al", "Al", "Al", "Al", "Al", "Al", "Al", "Al", "Al", "Al", "Al", "Al", "Al", "Al", "Al"], "cell": [[11.9796, 0.0, 0.0], [0.0, 11.9796, 0.0], [0.0, 0.0, 11.9796]], "positions": [[0.0, 0.0, 0.0], [0.0, 1.9966, 1.9966], [1.9966, 0.0, 1.9966], [1.9966, 1.9966, 0.0], [0.0, 0.0, 3.9932], [0.0, 1.9966, 5.9898], [1.9966, 0.0, 5.9898], [1.9966, 1.9966, 3.9932], [0.0, 0.0, 7.9864], [0.0, 1.9966, 9.983], [1.9966, 0.0, 9.983], [1.9966, 1.9966, 7.9864], [0.0, 3.9932, 0.0], [0.0, 5.9898, 1.9966], [1.9966, 3.9932, 1.9966], [1.9966, 5.9898, 0.0], [0.0, 3.9932, 3.9932], [0.0, 5.9898, 5.9898], [1.9966, 3.9932, 5.9898], [1.9966, 5.9898, 3.9932], [0.0, 3.9932, 7.9864], [0.0, 5.9898, 9.983], [1.9966, 3.9932, 9.983], [1.9966, 5.9898, 7.9864], [0.0, 7.9864, 0.0], [0.0, 9.983, 1.9966], [1.9966, 7.9864, 1.9966], [1.9966, 9.983, 0.0], [0.0, 7.9864, 3.9932], [0.0, 9.983, 5.9898], [1.9966, 7.9864, 5.9898], [1.9966, 9.983, 3.9932], [0.0, 7.9864, 7.9864], [0.0, 9.983, 9.983], [1.9966, 7.9864, 9.983], [1.9966, 9.983, 7.9864], [3.9932, 0.0, 0.0], [3.9932, 1.9966, 1.9966], [5.9898, 0.0, 1.9966], [5.9898, 1.9966, 0.0], [3.9932, 0.0, 3.9932], [3.9932, 1.9966, 5.9898], [5.9898, 0.0, 5.9898], [5.9898, 1.9966, 3.9932], [3.9932, 0.0, 7.9864], [3.9932, 1.9966, 9.983], [5.9898, 0.0, 9.983], [5.9898, 1.9966, 7.9864], [3.9932, 3.9932, 0.0], [3.9932, 5.9898, 1.9966], [5.9898, 3.9932, 1.9966], [5.9898, 5.9898, 0.0], [3.9932, 3.9932, 3.9932], [3.9932, 5.9898, 5.9898], [5.9898, 3.9932, 5.9898], [5.9898, 5.9898, 3.9932], [3.9932, 3.9932, 7.9864], [3.9932, 5.9898, 9.983], [5.9898, 3.9932, 9.983], [5.9898, 5.9898, 7.9864], [3.9932, 7.9864, 0.0], [3.9932, 9.983, 1.9966], [5.9898, 7.9864, 1.9966], [5.9898, 9.983, 0.0], [3.9932, 7.9864, 3.9932], [3.9932, 9.983, 5.9898], [5.9898, 7.9864, 5.9898], [5.9898, 9.983, 3.9932], [3.9932, 7.9864, 7.9864], [3.9932, 9.983, 9.983], [5.9898, 7.9864, 9.983], [5.9898, 9.983, 7.9864], [7.9864, 0.0, 0.0], [7.9864, 1.9966, 1.9966], [9.983, 0.0, 1.9966], [9.983, 1.9966, 0.0], [7.9864, 0.0, 3.9932], [7.9864, 1.9966, 5.9898], [9.983, 0.0, 5.9898], [9.983, 1.9966, 3.9932], [7.9864, 0.0, 7.9864], [7.9864, 1.9966, 9.983], [9.983, 0.0, 9.983], [9.983, 1.9966, 7.9864], [7.9864, 3.9932, 0.0], [7.9864, 5.9898, 1.9966], [9.983, 3.9932, 1.9966], [9.983, 5.9898, 0.0], [7.9864, 3.9932, 3.9932], [7.9864, 5.9898, 5.9898], [9.983, 3.9932, 5.9898], [9.983, 5.9898, 3.9932], [7.9864, 3.9932, 7.9864], [7.9864, 5.9898, 9.983], [9.983, 3.9932, 9.983], [9.983, 5.9898, 7.9864], [7.9864, 7.9864, 0.0], [7.9864, 9.983, 1.9966], [9.983, 7.9864, 1.9966], [9.983, 9.983, 0.0], [7.9864, 7.9864, 3.9932], [7.9864, 9.983, 5.9898], [9.983, 7.9864, 5.9898], [9.983, 9.983, 3.9932], [7.9864, 7.9864, 7.9864], [7.9864, 9.983, 9.983], [9.983, 7.9864, 9.983], [9.983, 9.983, 7.9864]]}, "relaxed_by_dft_angstrom": {"symbols": ["Al", "Al", "Al", "Al", "Al", "Al", "Al", "Al", "Al", "Al", "Al", "Al", "Al", "Al", "Al", "Al", "Al", "Al", "Al", "Al", "Al", "Al", "Al", "Al", "Al", "Al", "Al", "Al", "Al", "Al", "Al", "Al", "Al", "Al", "Al", "Al", "Al", "Al", "Al", "Al", "Al", "Al", "Al", "Al", "Al", "Al", "Al", "Al", "Al", "Al", "Al", "Al", "Al", "Al", "Al", "Al", "Al", "Al", "Al", "Al", "Al", "Al", "Al", "Al", "Al", "Al", "Al", "Al", "Al", "Al", "Al", "Al", "Al", "Al", "Al", "Al", "Al", "Al", "Al", "Al", "Al", "Al", "Al", "Al", "Al", "Al", "Al", "Al", "Al", "Al", "Al", "Al", "Al", "Al", "Al", "Al", "Al", "Al", "Al", "Al", "Al", "Al", "Al", "Al", "Al", "Al", "Al", "Al"], "cell": [[11.9796, 0.0, 0.0], [0.0, 11.9796, 0.0], [0.0, 0.0, 11.9796]], "positions": [[0.0, 0.0, -0.0], [0.0, 1.9966, 1.9966], [1.9966, 0.0, 1.9966], [1.9966, 1.9966, -0.0], [0.0, 0.0, 3.9932], [0.0, 1.9966, 5.9898], [1.9966, 0.0, 5.9898], [1.9966, 1.9966, 3.9932], [0.0, 0.0, 7.9864], [0.0, 1.9966, 9.983], [1.9966, 0.0, 9.983], [1.9966, 1.9966, 7.9864], [0.0, 3.9932, -0.0], [0.0, 5.9898, 1.9966], [1.9966, 3.9932, 1.9966], [1.9966, 5.9898, -0.0], [0.0, 3.9932, 3.9932], [0.0, 5.9898, 5.9898], [1.9966, 3.9932, 5.9898], [1.9966, 5.9898, 3.9932], [0.0, 3.9932, 7.9864], [0.0, 5.9898, 9.983], [1.9966, 3.9932, 9.983], [1.9966, 5.9898, 7.9864], [0.0, 7.9864, -0.0], [0.0, 9.983, 1.9966], [1.9966, 7.9864, 1.9966], [1.9966, 9.983, -0.0], [0.0, 7.9864, 3.9932], [0.0, 9.983, 5.9898], [1.9966, 7.9864, 5.9898], [1.9966, 9.983, 3.9932], [0.0, 7.9864, 7.9864], [0.0, 9.983, 9.983], [1.9966, 7.9864, 9.983], [1.9966, 9.983, 7.9864], [3.9932, 0.0, -0.0], [3.9932, 1.9966, 1.9966], [5.9898, 0.0, 1.9966], [5.9898, 1.9966, -0.0], [3.9932, 0.0, 3.9932], [3.9932, 1.9966, 5.9898], [5.9898, 0.0, 5.9898], [5.9898, 1.9966, 3.9932], [3.9932, 0.0, 7.9864], [3.9932, 1.9966, 9.983], [5.9898, 0.0, 9.983], [5.9898, 1.9966, 7.9864], [3.9932, 3.9932, -0.0], [3.9932, 5.9898, 1.9966], [5.9898, 3.9932, 1.9966], [5.9898, 5.9898, -0.0], [3.9932, 3.9932, 3.9932], [3.9932, 5.9898, 5.9898], [5.9898, 3.9932, 5.9898], [5.9898, 5.9898, 3.9932], [3.9932, 3.9932, 7.9864], [3.9932, 5.9898, 9.983], [5.9898, 3.9932, 9.983], [5.9898, 5.9898, 7.9864], [3.9932, 7.9864, -0.0], [3.9932, 9.983, 1.9966], [5.9898, 7.9864, 1.9966], [5.9898, 9.983, -0.0], [3.9932, 7.9864, 3.9932], [3.9932, 9.983, 5.9898], [5.9898, 7.9864, 5.9898], [5.9898, 9.983, 3.9932], [3.9932, 7.9864, 7.9864], [3.9932, 9.983, 9.983], [5.9898, 7.9864, 9.983], [5.9898, 9.983, 7.9864], [7.9864, 0.0, -0.0], [7.9864, 1.9966, 1.9966], [9.983, 0.0, 1.9966], [9.983, 1.9966, -0.0], [7.9864, 0.0, 3.9932], [7.9864, 1.9966, 5.9898], [9.983, 0.0, 5.9898], [9.983, 1.9966, 3.9932], [7.9864, 0.0, 7.9864], [7.9864, 1.9966, 9.983], [9.983, 0.0, 9.983], [9.983, 1.9966, 7.9864], [7.9864, 3.9932, -0.0], [7.9864, 5.9898, 1.9966], [9.983, 3.9932, 1.9966], [9.983, 5.9898, -0.0], [7.9864, 3.9932, 3.9932], [7.9864, 5.9898, 5.9898], [9.983, 3.9932, 5.9898], [9.983, 5.9898, 3.9932], [7.9864, 3.9932, 7.9864], [7.9864, 5.9898, 9.983], [9.983, 3.9932, 9.983], [9.983, 5.9898, 7.9864], [7.9864, 7.9864, -0.0], [7.9864, 9.983, 1.9966], [9.983, 7.9864, 1.9966], [9.983, 9.983, -0.0], [7.9864, 7.9864, 3.9932], [7.9864, 9.983, 5.9898], [9.983, 7.9864, 5.9898], [9.983, 9.983, 3.9932], [7.9864, 7.9864, 7.9864], [7.9864, 9.983, 9.983], [9.983, 7.9864, 9.983], [9.983, 9.983, 7.9864]]}}, {"cell": "grain with one P", "site": "in place of one Al, 12 neighbours at 2.72–2.90 Å and the next at 3.92", "energy_from_the_grain_eV": 0.0, "k_mesh": [8, 8, 8], "energy_eV": -58582.44070630831, "stress_GPa": [[0.0552, 0.0009, 0.0009], [0.0009, 0.0552, -0.0009], [0.0009, -0.0009, 0.0552]], "total_site_moment_bohr_magnetons": 0.0, "start_made_by": "relaxation in the learned potential PET-OMat", "start_angstrom": {"symbols": ["P", "Al", "Al", "Al", "Al", "Al", "Al", "Al", "Al", "Al", "Al", "Al", "Al", "Al", "Al", "Al", "Al", "Al", "Al", "Al", "Al", "Al", "Al", "Al", "Al", "Al", "Al", "Al", "Al", "Al", "Al", "Al", "Al", "Al", "Al", "Al", "Al", "Al", "Al", "Al", "Al", "Al", "Al", "Al", "Al", "Al", "Al", "Al", "Al", "Al", "Al", "Al", "Al", "Al", "Al", "Al", "Al", "Al", "Al", "Al", "Al", "Al", "Al", "Al", "Al", "Al", "Al", "Al", "Al", "Al", "Al", "Al", "Al", "Al", "Al", "Al", "Al", "Al", "Al", "Al", "Al", "Al", "Al", "Al", "Al", "Al", "Al", "Al", "Al", "Al", "Al", "Al", "Al", "Al", "Al", "Al", "Al", "Al", "Al", "Al", "Al", "Al", "Al", "Al", "Al", "Al", "Al", "Al"], "cell": [[11.9796, 0.0, 0.0], [0.0, 11.9796, 0.0], [0.0, 0.0, 11.9796]], "positions": [[0.196123, -0.19248, -0.189207], [-0.010088, 1.990011, 1.993283], [1.985228, 0.012802, 1.99334], [1.985228, 1.990068, 0.016075], [-0.00126, 0.004903, 3.969032], [0.000388, 1.993967, 5.999498], [1.988103, 0.003576, 5.996678], [1.996162, 2.003655, 4.003827], [-0.00264, 0.006283, 8.008902], [-0.009159, 1.990068, 10.001287], [2.018821, 0.012808, 9.967694], [1.995025, 2.003099, 7.997773], [-0.00126, 3.965759, 0.008176], [0.000388, 5.996226, 1.997239], [1.996162, 4.000555, 2.006928], [1.988103, 5.993406, 0.006849], [-0.001037, 3.990307, 3.99358], [-0.001669, 5.99093, 5.994203], [1.993639, 3.998965, 5.997447], [1.993639, 5.994175, 4.002237], [-0.000911, 3.995378, 7.996606], [6.7e-05, 5.993406, 9.998413], [1.993983, 3.994712, 9.992533], [1.997273, 5.993178, 7.996033], [-0.00264, 8.005629, 0.009555], [-0.009159, 9.998015, 1.99334], [1.995025, 7.994501, 2.006372], [2.018821, 9.964422, 0.016081], [-0.000911, 7.993334, 3.99865], [6.7e-05, 9.99514, 5.996678], [1.997273, 7.99276, 5.996451], [1.993983, 9.98926, 3.997985], [-0.001498, 7.975056, 7.978328], [-0.009166, 9.964422, 9.967694], [1.992381, 7.996845, 9.994134], [1.992381, 9.990861, 8.000118], [3.977613, 0.006283, 0.009555], [3.99179, 2.004557, 2.007829], [5.987017, 0.003255, 1.997239], [5.987017, 1.993967, 0.006527], [3.989909, 0.004554, 3.99865], [3.989772, 2.002811, 5.996576], [5.992313, 0.005312, 5.994203], [5.988434, 1.998885, 4.001159], [4.008187, 0.005141, 7.978328], [3.988742, 2.003099, 9.99149], [5.989837, 0.003576, 9.998413], [5.989939, 2.002811, 7.996743], [3.989909, 3.995378, 0.007827], [3.989772, 5.993304, 2.006084], [5.988434, 3.997886, 2.002157], [5.992313, 5.99093, 0.008585], [3.995027, 4.001284, 4.004556], [3.992501, 5.995649, 5.998921], [5.9889, 3.996385, 5.997615], [5.9889, 5.994343, 3.999657], [3.992996, 3.997456, 7.99352], [3.990482, 5.993178, 9.989243], [5.989068, 3.998965, 9.992876], [5.987594, 5.995649, 7.994014], [4.008187, 7.975056, 0.008413], [3.988742, 9.988217, 2.006372], [5.989939, 7.99347, 2.006084], [5.989837, 9.99514, 0.006849], [3.992996, 7.990247, 4.000729], [3.990482, 9.98597, 5.996451], [5.987594, 7.990742, 5.998921], [5.989068, 9.989603, 4.002237], [3.986961, 7.996282, 7.999555], [3.986398, 9.990861, 9.994134], [5.990064, 7.99276, 9.989243], [5.990064, 9.98597, 7.996033], [8.017483, 0.004903, 0.008176], [7.976911, 2.005045, 2.008317], [9.993232, 0.013731, 1.993283], [9.993232, 1.990011, 0.017004], [7.992936, 0.00468, 3.99358], [7.985357, 1.998885, 5.998082], [9.989276, 0.003255, 5.999498], [9.978198, 2.005045, 4.009604], [7.987865, 0.004554, 7.996606], [7.982688, 2.003655, 9.990353], [9.993175, 0.012802, 10.001287], [9.978686, 2.004557, 7.994726], [7.992936, 3.990307, 0.007953], [7.985357, 5.994809, 2.002157], [9.978198, 4.006331, 2.008317], [9.989276, 5.996226, 0.006527], [7.981458, 4.001785, 4.005057], [7.986858, 5.994343, 5.997615], [9.984358, 3.997886, 5.998082], [9.984358, 5.994809, 4.001159], [7.981959, 4.001284, 7.991488], [7.984278, 5.994175, 9.992876], [9.979588, 4.000555, 9.990353], [9.980431, 5.993304, 7.996743], [7.987865, 7.993334, 0.007827], [7.982688, 9.987081, 2.006928], [9.978686, 7.991453, 2.007829], [9.993175, 9.998015, 0.016075], [7.981959, 7.988215, 4.004556], [7.984278, 9.989603, 5.997447], [9.980431, 7.99347, 5.996576], [9.979588, 9.987081, 4.003827], [7.985786, 7.990247, 7.99352], [7.988531, 9.98926, 9.992533], [9.980143, 7.994501, 9.99149], [9.980143, 9.988217, 7.997773]]}, "relaxed_by_dft_angstrom": {"symbols": ["P", "Al", "Al", "Al", "Al", "Al", "Al", "Al", "Al", "Al", "Al", "Al", "Al", "Al", "Al", "Al", "Al", "Al", "Al", "Al", "Al", "Al", "Al", "Al", "Al", "Al", "Al", "Al", "Al", "Al", "Al", "Al", "Al", "Al", "Al", "Al", "Al", "Al", "Al", "Al", "Al", "Al", "Al", "Al", "Al", "Al", "Al", "Al", "Al", "Al", "Al", "Al", "Al", "Al", "Al", "Al", "Al", "Al", "Al", "Al", "Al", "Al", "Al", "Al", "Al", "Al", "Al", "Al", "Al", "Al", "Al", "Al", "Al", "Al", "Al", "Al", "Al", "Al", "Al", "Al", "Al", "Al", "Al", "Al", "Al", "Al", "Al", "Al", "Al", "Al", "Al", "Al", "Al", "Al", "Al", "Al", "Al", "Al", "Al", "Al", "Al", "Al", "Al", "Al", "Al", "Al", "Al", "Al"], "cell": [[11.9796, 0.0, 0.0], [0.0, 11.9796, 0.0], [0.0, 0.0, 11.9796]], "positions": [[0.068022, -0.06438, -0.061107], [-0.001591, 1.987803, 1.991076], [1.990308, 0.005731, 1.994283], [1.990308, 1.99101, 0.009003], [0.000953, 0.002689, 3.986571], [0.000898, 1.997866, 5.995776], [1.994992, 0.003181, 5.996158], [1.998181, 2.000374, 3.998978], [0.000276, 0.003367, 7.997537], [-0.002088, 1.99101, 9.996208], [1.991839, 0.006929, 9.994677], [1.996981, 1.999999, 7.995258], [0.000953, 3.983298, 0.005962], [0.000898, 5.992503, 2.001138], [1.998181, 3.995706, 2.003647], [1.994992, 5.992886, 0.006454], [0.000916, 3.987522, 3.990794], [0.000153, 5.992182, 5.995455], [1.993702, 3.995041, 5.995795], [1.993702, 5.992523, 3.998314], [0.00057, 3.990433, 7.998194], [0.000462, 5.992886, 9.991523], [1.996916, 3.994421, 9.989599], [1.994397, 5.99322, 7.996186], [0.000276, 7.994264, 0.006639], [-0.002088, 9.992935, 1.994283], [1.996981, 7.991985, 2.003271], [1.991839, 9.991404, 0.010201], [0.00057, 7.994921, 3.993706], [0.000462, 9.988251, 5.996158], [1.994397, 7.992914, 5.996492], [1.996916, 9.986327, 3.997693], [2.6e-05, 7.99261, 7.995883], [-0.003286, 9.991404, 9.994677], [1.994757, 7.995208, 9.991758], [1.994757, 9.988485, 7.99848], [3.988979, 0.003367, 0.006639], [3.993128, 2.000401, 2.003674], [5.99074, 0.002744, 2.001138], [5.99074, 1.997866, 0.006017], [3.988321, 0.003073, 3.993706], [3.990851, 1.997961, 5.995689], [5.99106, 0.00349, 5.995455], [5.991277, 1.996264, 3.99742], [3.990633, 0.003617, 7.995883], [3.991257, 1.999999, 9.989535], [5.990357, 0.003181, 9.991523], [5.990826, 1.997961, 7.995665], [3.988321, 3.990433, 0.006345], [3.990851, 5.992416, 2.001233], [5.991277, 3.994147, 1.999537], [5.99106, 5.992182, 0.006763], [3.995419, 3.997736, 4.001009], [3.992016, 5.994049, 5.997322], [5.989831, 3.994287, 5.996684], [5.989831, 5.993412, 3.99756], [3.993645, 3.997121, 7.99287], [3.990329, 5.99322, 9.992119], [5.99072, 3.995041, 9.992814], [5.989193, 5.994049, 7.9945], [3.990633, 7.99261, 0.006889], [3.991257, 9.986262, 2.003271], [5.990826, 7.992392, 2.001233], [5.990357, 9.988251, 0.006454], [3.993645, 7.989598, 4.000394], [3.990329, 9.988846, 5.996492], [5.989193, 7.991227, 5.997322], [5.99072, 9.989541, 3.998314], [3.991346, 7.991896, 7.995169], [3.988035, 9.988485, 9.991758], [5.990023, 7.992914, 9.992119], [5.990023, 9.988846, 7.996186], [7.999945, 0.002689, 0.005962], [7.986578, 2.000385, 2.003658], [9.995439, 0.005233, 1.991076], [9.995439, 1.987803, 0.008506], [7.995721, 0.002727, 3.990794], [7.989096, 1.996264, 5.995238], [9.985377, 0.002744, 5.995776], [9.982858, 2.000385, 3.999937], [7.99281, 0.003073, 7.998194], [7.987537, 2.000374, 9.988334], [9.992233, 0.005731, 9.996208], [9.982841, 2.000401, 7.993387], [7.995721, 3.987522, 0.006], [7.989096, 5.991966, 1.999537], [9.982858, 3.996665, 2.003658], [9.985377, 5.992503, 0.006017], [7.985044, 3.998199, 4.001472], [7.988956, 5.993412, 5.996684], [9.986979, 3.994147, 5.995238], [9.986979, 5.991966, 3.99742], [7.985506, 3.997736, 7.991096], [7.988202, 5.992523, 9.992814], [9.982869, 3.995706, 9.988334], [9.985282, 5.992416, 7.995665], [7.99281, 7.994921, 0.006345], [7.987537, 9.985062, 2.003647], [9.982841, 7.990115, 2.003674], [9.992233, 9.992935, 0.009003], [7.985506, 7.987824, 4.001009], [7.988202, 9.989541, 5.995795], [9.985282, 7.992392, 5.995689], [9.982869, 9.985062, 3.998978], [7.986122, 7.989598, 7.99287], [7.988822, 9.986327, 9.989599], [9.983244, 7.991985, 9.989535], [9.983244, 9.986262, 7.995258]]}}, {"cell": "clean Σ5(210) tilt boundary", "dft_version": "0.2.0", "k_mesh": [6, 6, 3], "energy_eV": -47550.19484533505, "stress_GPa": [[1.1474, -0.0081, -0.0305], [-0.0081, 1.0438, -0.0202], [-0.0305, -0.0202, -0.1638]], "total_site_moment_bohr_magnetons": 0.0, "start_made_by": "relaxation in the learned potential PET-OMat", "start_angstrom": {"symbols": ["Al", "Al", "Al", "Al", "Al", "Al", "Al", "Al", "Al", "Al", "Al", "Al", "Al", "Al", "Al", "Al", "Al", "Al", "Al", "Al", "Al", "Al", "Al", "Al", "Al", "Al", "Al", "Al", "Al", "Al", "Al", "Al", "Al", "Al", "Al", "Al", "Al", "Al", "Al", "Al", "Al", "Al", "Al", "Al", "Al", "Al", "Al", "Al", "Al", "Al", "Al", "Al", "Al", "Al", "Al", "Al", "Al", "Al", "Al", "Al", "Al", "Al", "Al", "Al", "Al", "Al", "Al", "Al", "Al", "Al", "Al", "Al", "Al", "Al", "Al", "Al", "Al", "Al", "Al", "Al", "Al", "Al", "Al", "Al", "Al", "Al", "Al", "Al"], "cell": [[7.9864, 0.0, 0.0], [0.0, 8.929067, 0.0], [1.963323, -0.967316, 20.647925]], "positions": [[3.969121, 7.983656, 16.327994], [3.970422, 5.319845, 17.03033], [1.972177, 7.093885, 17.963649], [1.97211, 4.444408, 18.904418], [3.968736, 6.201106, 19.753597], [9.958331, -0.945847, 20.659217], [2.005004, 1.803582, 0.916911], [4.00163, 3.560279, 1.76609], [4.001562, 0.910802, 2.706859], [2.003317, 2.684842, 3.640178], [2.004619, 0.021032, 4.342514], [1.979569, 6.159783, 15.052795], [3.98274, 8.010216, 13.777139], [1.985715, 0.882248, 13.066823], [1.986866, 7.1207, 12.142896], [3.984285, 0.014464, 11.191094], [7.97837, 6.23461, 10.335254], [1.989455, 7.990224, 9.479414], [3.986874, 0.883988, 8.527612], [3.988024, 7.122439, 7.603685], [1.990999, -0.005528, 6.893369], [3.99417, 1.844905, 5.617713], [5.965721, 3.519122, 16.327994], [5.967022, 0.855312, 17.03033], [3.968777, 2.629352, 17.963649], [3.96871, -0.020125, 18.904418], [5.965336, 1.736572, 19.753597], [3.968531, 3.518686, 20.659217], [4.001604, 6.268115, 0.916911], [5.99823, 8.024813, 1.76609], [5.998162, 5.375336, 2.706859], [3.999917, 7.149376, 3.640178], [4.001219, 4.485565, 4.342514], [3.976169, 1.695249, 15.052795], [5.97934, 3.545683, 13.777139], [3.982315, 5.346782, 13.066823], [3.983466, 2.656167, 12.142896], [5.980885, 4.478997, 11.191094], [1.98857, 1.770077, 10.335254], [3.986055, 3.52569, 9.479414], [5.983474, 5.348521, 8.527612], [5.984624, 2.657906, 7.603685], [3.987599, 4.459005, 6.893369], [5.99077, 6.309438, 5.617713], [7.962321, 7.983656, 16.327994], [7.963622, 5.319845, 17.03033], [5.965377, 7.093885, 17.963649], [5.96531, 4.444408, 18.904418], [7.961936, 6.201106, 19.753597], [5.965131, -0.945847, 20.659217], [5.998204, 1.803582, 0.916911], [7.99483, 3.560279, 1.76609], [7.994762, 0.910802, 2.706859], [5.996517, 2.684842, 3.640178], [5.997819, 0.021032, 4.342514], [5.972769, 6.159783, 15.052795], [7.97594, 8.010216, 13.777139], [5.978915, 0.882248, 13.066823], [5.980066, 7.1207, 12.142896], [7.977485, 0.014464, 11.191094], [3.98517, 6.23461, 10.335254], [5.982655, 7.990224, 9.479414], [7.980074, 0.883988, 8.527612], [7.981224, 7.122439, 7.603685], [5.984199, -0.005528, 6.893369], [7.98737, 1.844905, 5.617713], [1.972521, 3.519122, 16.327994], [1.973822, 0.855312, 17.03033], [7.961977, 2.629352, 17.963649], [7.96191, -0.020125, 18.904418], [1.972136, 1.736572, 19.753597], [7.961731, 3.518686, 20.659217], [7.994804, 6.268115, 0.916911], [2.00503, 8.024813, 1.76609], [2.004962, 5.375336, 2.706859], [7.993117, 7.149376, 3.640178], [7.994419, 4.485565, 4.342514], [7.969369, 1.695249, 15.052795], [1.98614, 3.545683, 13.777139], [7.975515, 5.346782, 13.066823], [7.976666, 2.656167, 12.142896], [1.987685, 4.478997, 11.191094], [5.98177, 1.770077, 10.335254], [7.979255, 3.52569, 9.479414], [1.990274, 5.348521, 8.527612], [1.991424, 2.657906, 7.603685], [7.980799, 4.459005, 6.893369], [1.99757, 6.309438, 5.617713]]}, "relaxed_by_dft_angstrom": {"symbols": ["Al", "Al", "Al", "Al", "Al", "Al", "Al", "Al", "Al", "Al", "Al", "Al", "Al", "Al", "Al", "Al", "Al", "Al", "Al", "Al", "Al", "Al", "Al", "Al", "Al", "Al", "Al", "Al", "Al", "Al", "Al", "Al", "Al", "Al", "Al", "Al", "Al", "Al", "Al", "Al", "Al", "Al", "Al", "Al", "Al", "Al", "Al", "Al", "Al", "Al", "Al", "Al", "Al", "Al", "Al", "Al", "Al", "Al", "Al", "Al", "Al", "Al", "Al", "Al", "Al", "Al", "Al", "Al", "Al", "Al", "Al", "Al", "Al", "Al", "Al", "Al", "Al", "Al", "Al", "Al", "Al", "Al", "Al", "Al", "Al", "Al", "Al", "Al"], "cell": [[7.9864, 0.0, 0.0], [0.0, 8.929067, 0.0], [1.963323, -0.967316, 20.647925]], "positions": [[3.97259, 7.97898, 16.325213], [3.972203, 5.308927, 17.015453], [1.974022, 7.07277, 17.953382], [1.972997, 4.421212, 18.898987], [3.969067, 6.188509, 19.753048], [9.958331, -0.945848, 20.659217], [2.004673, 1.816178, 0.91746], [4.000743, 3.583476, 1.771521], [3.999718, 0.931918, 2.717126], [2.001537, 2.695761, 3.655055], [2.00115, 0.025707, 4.345295], [1.978063, 6.17674, 15.056726], [3.980667, 8.007582, 13.782592], [1.9841, 0.87279, 13.089037], [1.985766, 7.104908, 12.143829], [3.983712, 0.001213, 11.19996], [7.97837, 6.234611, 10.335254], [1.990027, 8.003474, 9.470548], [3.987973, 0.89978, 8.526679], [3.98964, 7.131898, 7.581471], [1.993072, -0.002894, 6.887916], [3.995676, 1.827947, 5.613782], [5.96919, 3.514447, 16.325213], [5.968803, 0.844393, 17.015453], [3.970622, 2.608236, 17.953382], [3.969597, -0.043322, 18.898987], [5.965667, 1.723976, 19.753048], [3.968531, 3.518686, 20.659217], [4.001273, 6.280712, 0.91746], [5.997343, 8.04801, 1.771521], [5.996318, 5.396451, 2.717126], [3.998137, 7.160294, 3.655055], [3.99775, 4.490241, 4.345295], [3.974663, 1.712207, 15.056726], [5.977267, 3.543048, 13.782592], [3.9807, 5.337323, 13.089037], [3.982366, 2.640374, 12.143829], [5.980312, 4.465747, 11.19996], [1.98857, 1.770077, 10.335254], [3.986627, 3.538941, 9.470548], [5.984573, 5.364313, 8.526679], [5.98624, 2.667364, 7.581471], [3.989672, 4.461639, 6.887916], [5.992276, 6.292481, 5.613782], [7.96579, 7.97898, 16.325213], [7.965403, 5.308927, 17.015453], [5.967222, 7.07277, 17.953382], [5.966197, 4.421212, 18.898987], [7.962267, 6.188509, 19.753048], [5.965131, -0.945848, 20.659217], [5.997873, 1.816178, 0.91746], [7.993943, 3.583476, 1.771521], [7.992918, 0.931918, 2.717126], [5.994737, 2.695761, 3.655055], [5.99435, 0.025707, 4.345295], [5.971263, 6.17674, 15.056726], [7.973867, 8.007582, 13.782592], [5.9773, 0.87279, 13.089037], [5.978966, 7.104908, 12.143829], [7.976912, 0.001213, 11.19996], [3.98517, 6.234611, 10.335254], [5.983227, 8.003474, 9.470548], [7.981173, 0.89978, 8.526679], [7.98284, 7.131898, 7.581471], [5.986272, -0.002894, 6.887916], [7.988876, 1.827947, 5.613782], [1.97599, 3.514447, 16.325213], [1.975603, 0.844393, 17.015453], [7.963822, 2.608236, 17.953382], [7.962797, -0.043322, 18.898987], [1.972467, 1.723976, 19.753048], [7.961731, 3.518686, 20.659217], [7.994473, 6.280712, 0.91746], [2.004143, 8.04801, 1.771521], [2.003118, 5.396451, 2.717126], [7.991337, 7.160294, 3.655055], [7.99095, 4.490241, 4.345295], [7.967863, 1.712207, 15.056726], [1.984067, 3.543048, 13.782592], [7.9739, 5.337323, 13.089037], [7.975566, 2.640374, 12.143829], [1.987112, 4.465747, 11.19996], [5.98177, 1.770077, 10.335254], [7.979827, 3.538941, 9.470548], [1.991373, 5.364313, 8.526679], [1.99304, 2.667364, 7.581471], [7.982872, 4.461639, 6.887916], [1.999076, 6.292481, 5.613782]]}}, {"cell": "Σ5(210) tilt boundary with one P", "site": "interstitial, 9 neighbours at 2.42–2.94 Å and the next at 3.35", "energy_from_the_grain_eV": -0.757, "k_mesh": [6, 6, 3], "energy_eV": -48309.48325353153, "stress_GPa": [[0.5702, 0.003, -0.0291], [0.003, 0.5979, -0.0677], [-0.0291, -0.0677, -0.9049]], "total_site_moment_bohr_magnetons": 0.0, "start_made_by": "relaxation in the learned potential PET-OMat", "start_angstrom": {"symbols": ["Al", "Al", "Al", "Al", "Al", "Al", "Al", "Al", "Al", "Al", "Al", "Al", "Al", "Al", "Al", "Al", "Al", "Al", "Al", "Al", "Al", "Al", "Al", "Al", "Al", "Al", "Al", "Al", "Al", "Al", "Al", "Al", "Al", "Al", "Al", "Al", "Al", "Al", "Al", "Al", "Al", "Al", "Al", "Al", "Al", "Al", "Al", "Al", "Al", "Al", "Al", "Al", "Al", "Al", "Al", "Al", "Al", "Al", "Al", "Al", "Al", "Al", "Al", "Al", "Al", "Al", "Al", "Al", "Al", "Al", "Al", "Al", "Al", "Al", "Al", "Al", "Al", "Al", "Al", "Al", "Al", "Al", "Al", "Al", "Al", "Al", "Al", "Al", "P"], "cell": [[7.9864, 0.0, 0.0], [0.0, 8.929067, 0.0], [1.963323, -0.967316, 20.647925]], "positions": [[3.97576, 7.908756, 16.327213], [3.972851, 5.306163, 17.1321], [1.971115, 7.078606, 17.977667], [1.992191, 4.417364, 18.914326], [3.971299, 6.206113, 19.816667], [9.954023, -0.941885, 20.677672], [2.006478, 1.810773, 0.932054], [4.001717, 3.581137, 1.779345], [3.999792, 0.928696, 2.724074], [2.002397, 2.689872, 3.655976], [2.000003, 0.023772, 4.348264], [1.862979, 6.25915, 15.052641], [3.978334, 7.924025, 13.766526], [2.005851, 0.870952, 13.071134], [1.976701, 7.103071, 12.110135], [3.982972, -0.020203, 11.183287], [7.977526, 6.218626, 10.294765], [1.98027, 8.003868, 9.443811], [3.987458, 0.895644, 8.502561], [3.988696, 7.12828, 7.547093], [1.993673, -0.005497, 6.879239], [3.992204, 1.819644, 5.606232], [6.119429, 3.512804, 16.347876], [5.951218, 0.852786, 17.020486], [3.973525, 2.594632, 17.954279], [3.973134, -0.058219, 18.901552], [5.950599, 1.716468, 19.772856], [3.971061, 3.514626, 20.669981], [4.006021, 6.27996, 0.935927], [5.998127, 8.043934, 1.785538], [5.994698, 5.396483, 2.73901], [3.994656, 7.156863, 3.66524], [3.990768, 4.483457, 4.342294], [3.975872, 1.531171, 15.054026], [6.115654, 3.532234, 13.743729], [3.980748, 5.325679, 12.95297], [3.9812, 2.619361, 12.121344], [5.967741, 4.455841, 11.170734], [2.001571, 1.759515, 10.299666], [3.986102, 3.529881, 9.444163], [5.989165, 5.360248, 8.496566], [5.986527, 2.666284, 7.553243], [3.988303, 4.453322, 6.87617], [5.991747, 6.280522, 5.607746], [7.96701, 8.033448, 16.33691], [7.968265, 5.359207, 17.074495], [5.975152, 7.077482, 17.976255], [5.951847, 4.417047, 18.91295], [7.964529, 6.177355, 19.779755], [5.973548, -0.942273, 20.677362], [5.999136, 1.81681, 0.94016], [7.99521, 3.580039, 1.775444], [7.992852, 0.929608, 2.724459], [5.992766, 2.692528, 3.66717], [5.992414, 0.019985, 4.343513], [6.083707, 6.257465, 15.05052], [7.970986, 8.051551, 13.764018], [5.951812, 0.869908, 13.07305], [5.984954, 7.104413, 12.108519], [7.976278, -0.020541, 11.157696], [3.983504, 6.248868, 10.254515], [5.99172, 8.003328, 9.442096], [7.979328, 0.900027, 8.492254], [7.982147, 7.130324, 7.54924], [5.982962, -0.007068, 6.876112], [7.988307, 1.821426, 5.599212], [1.834349, 3.514613, 16.347195], [1.997874, 0.852274, 17.01725], [7.968141, 2.580046, 18.074896], [7.96572, -0.057446, 18.93179], [1.994066, 1.715585, 19.770963], [7.963033, 3.524351, 20.703892], [7.992486, 6.279516, 0.935767], [2.005179, 8.048303, 1.791414], [2.004562, 5.393405, 2.717865], [7.993138, 7.157555, 3.661013], [7.995524, 4.482783, 4.332203], [7.967487, 1.721691, 15.046951], [1.838948, 3.532184, 13.743467], [7.972477, 5.374828, 13.022826], [7.973302, 2.597758, 12.015444], [1.997866, 4.455364, 11.170852], [5.966791, 1.759022, 10.299435], [7.978995, 3.537998, 9.414452], [1.984639, 5.361403, 8.495978], [1.990714, 2.667543, 7.555993], [7.981618, 4.460402, 6.861463], [1.995353, 6.283453, 5.604512], [3.975758, 4.061879, 15.03704]]}, "relaxed_by_dft_angstrom": {"symbols": ["Al", "Al", "Al", "Al", "Al", "Al", "Al", "Al", "Al", "Al", "Al", "Al", "Al", "Al", "Al", "Al", "Al", "Al", "Al", "Al", "Al", "Al", "Al", "Al", "Al", "Al", "Al", "Al", "Al", "Al", "Al", "Al", "Al", "Al", "Al", "Al", "Al", "Al", "Al", "Al", "Al", "Al", "Al", "Al", "Al", "Al", "Al", "Al", "Al", "Al", "Al", "Al", "Al", "Al", "Al", "Al", "Al", "Al", "Al", "Al", "Al", "Al", "Al", "Al", "Al", "Al", "Al", "Al", "Al", "Al", "Al", "Al", "Al", "Al", "Al", "Al", "Al", "Al", "Al", "Al", "Al", "Al", "Al", "Al", "Al", "Al", "Al", "Al", "P"], "cell": [[7.9864, 0.0, 0.0], [0.0, 8.929067, 0.0], [1.963323, -0.967316, 20.647925]], "positions": [[3.973807, 7.911211, 16.321788], [3.972561, 5.329497, 17.198111], [1.968069, 7.074608, 17.975169], [1.969486, 4.411704, 18.921376], [3.970093, 6.197073, 19.822379], [9.958193, -0.944993, 20.674499], [2.005463, 1.804022, 0.936019], [3.999811, 3.574078, 1.779138], [4.001583, 0.931043, 2.720328], [2.002978, 2.698598, 3.661774], [2.005691, 0.03385, 4.346148], [1.860522, 6.250257, 15.045359], [3.981853, 7.934648, 13.764361], [2.011356, 0.866898, 13.062789], [1.979398, 7.097518, 12.11099], [3.98362, -0.015123, 11.177919], [7.977007, 6.221908, 10.299382], [1.984559, 7.996045, 9.445624], [3.984747, 0.88904, 8.497912], [3.986287, 7.127587, 7.557565], [1.985542, -0.004215, 6.879739], [3.993915, 1.835604, 5.610655], [6.085163, 3.494987, 16.344699], [5.945381, 0.842566, 17.01805], [3.972263, 2.600774, 17.988923], [3.970508, -0.052249, 18.904343], [5.959183, 1.716661, 19.772791], [3.969999, 3.508886, 20.682628], [4.008562, 6.270503, 0.93958], [5.997025, 8.038825, 1.778604], [5.997663, 5.391675, 2.726207], [4.000852, 7.16159, 3.659329], [4.000093, 4.492584, 4.339226], [3.978636, 1.562469, 15.052669], [6.082987, 3.521703, 13.739554], [3.983546, 5.346666, 12.901044], [3.983117, 2.627957, 12.096737], [5.982527, 4.451539, 11.16048], [1.993587, 1.75435, 10.300711], [3.985073, 3.519786, 9.437841], [5.988415, 5.356504, 8.487006], [5.980555, 2.662341, 7.569849], [3.985814, 4.459386, 6.874524], [5.991235, 6.291267, 5.607509], [7.965538, 8.024223, 16.331952], [7.965677, 5.335014, 17.066251], [5.974761, 7.07537, 17.974283], [5.973077, 4.411837, 18.920208], [7.96257, 6.185706, 19.774515], [5.966917, -0.944459, 20.674706], [5.997989, 1.808152, 0.937024], [7.995739, 3.572024, 1.777441], [7.994717, 0.929809, 2.721455], [5.995167, 2.695878, 3.65891], [5.996135, 0.024223, 4.340337], [6.094056, 6.25015, 15.041501], [7.976665, 8.043741, 13.760325], [5.952739, 0.866636, 13.066464], [5.987428, 7.098261, 12.111891], [7.975746, -0.012664, 11.162717], [3.984779, 6.233186, 10.252962], [5.983723, 7.998626, 9.446601], [7.977409, 0.890295, 8.49806], [7.979668, 7.123749, 7.561836], [5.9858, -0.005377, 6.879172], [7.987191, 1.835429, 5.609292], [1.863162, 3.494666, 16.34668], [2.001844, 0.841652, 17.019413], [7.964757, 2.575794, 18.027678], [7.963038, -0.050142, 18.924485], [1.980597, 1.71716, 19.773556], [7.961352, 3.511735, 20.683591], [7.988298, 6.268752, 0.940628], [2.004915, 8.039641, 1.790667], [2.004935, 5.393669, 2.724613], [7.992611, 7.162384, 3.661389], [7.992721, 4.491778, 4.335723], [7.970655, 1.72464, 15.036599], [1.877912, 3.518627, 13.740385], [7.975892, 5.355143, 13.02203], [7.975344, 2.606767, 12.062221], [1.984205, 4.451671, 11.162036], [5.973635, 1.755728, 10.303914], [7.977349, 3.529049, 9.43259], [1.981312, 5.352916, 8.488166], [1.990907, 2.663141, 7.567926], [7.97758, 4.454298, 6.867582], [1.996714, 6.288445, 5.604911], [3.976657, 4.211269, 15.050526]]}}, {"cell": "Σ5(210) tilt boundary with one P", "site": "in place of one Al, 0.7 Å from site 1, with like sites only 2.54 Å apart, 5 neighbours at 2.39–2.69 Å and the next at 3.02", "energy_from_the_grain_eV": -0.713, "k_mesh": [6, 6, 3], "energy_eV": -47769.05302996232, "stress_GPa": [[1.1421, -0.0004, -0.0206], [-0.0004, 0.8391, 0.0457], [-0.0206, 0.0457, 0.0041]], "total_site_moment_bohr_magnetons": 0.0, "start_made_by": "relaxation in the learned potential PET-OMat", "start_angstrom": {"symbols": ["Al", "Al", "Al", "Al", "Al", "Al", "Al", "Al", "Al", "Al", "Al", "Al", "P", "Al", "Al", "Al", "Al", "Al", "Al", "Al", "Al", "Al", "Al", "Al", "Al", "Al", "Al", "Al", "Al", "Al", "Al", "Al", "Al", "Al", "Al", "Al", "Al", "Al", "Al", "Al", "Al", "Al", "Al", "Al", "Al", "Al", "Al", "Al", "Al", "Al", "Al", "Al", "Al", "Al", "Al", "Al", "Al", "Al", "Al", "Al", "Al", "Al", "Al", "Al", "Al", "Al", "Al", "Al", "Al", "Al", "Al", "Al", "Al", "Al", "Al", "Al", "Al", "Al", "Al", "Al", "Al", "Al", "Al", "Al", "Al", "Al", "Al", "Al"], "cell": [[7.9864, 0.0, 0.0], [0.0, 8.929067, 0.0], [1.963323, -0.967316, 20.647925]], "positions": [[3.974155, 7.878166, 16.191613], [3.973314, 5.266025, 16.908254], [1.996225, 7.048633, 17.917565], [1.991679, 4.399509, 18.897741], [3.971614, 6.171094, 19.716733], [9.966309, -0.968134, 20.647381], [2.007031, 1.790877, 0.897455], [4.002726, 3.563365, 1.769191], [4.00036, 0.913139, 2.714377], [2.002344, 2.676427, 3.649387], [2.001323, 0.009166, 4.349058], [1.856026, 6.083015, 15.071713], [3.978115, 8.66397, 13.951148], [1.957757, 0.885794, 13.102792], [2.027776, 7.114744, 12.229512], [3.982339, 0.020579, 11.247135], [7.976799, 6.272467, 10.368967], [1.990099, 8.01779, 9.495437], [3.984529, 0.912609, 8.547164], [3.987016, 7.140735, 7.61897], [1.99739, 0.006844, 6.897954], [3.992516, 1.831045, 5.620616], [6.016627, 3.489644, 16.336135], [5.945978, 0.806983, 16.998902], [3.973104, 2.584899, 17.948458], [3.972712, -0.075939, 18.842292], [5.961816, 1.692881, 19.742569], [3.971119, 3.497959, 20.65843], [4.003341, 6.26223, 0.911257], [5.999906, 8.032873, 1.772678], [5.997698, 5.378196, 2.717027], [3.999067, 7.144611, 3.649437], [3.994948, 4.476957, 4.350138], [3.972988, 1.978771, 15.090618], [5.994219, 3.527138, 13.779775], [3.97891, 5.430836, 13.257509], [3.98042, 2.710847, 12.146171], [5.964999, 4.481551, 11.208905], [1.998156, 1.778902, 10.344656], [3.985425, 3.559261, 9.469819], [5.977344, 5.384608, 8.552284], [5.982217, 2.682175, 7.580422], [3.987578, 4.482674, 6.89832], [5.986249, 6.295589, 5.620584], [7.966799, 7.962183, 16.331984], [7.967519, 5.290919, 17.078199], [5.949214, 7.048225, 17.916674], [5.953339, 4.400007, 18.897507], [7.965242, 6.173999, 19.759119], [5.962242, -0.968452, 20.646983], [6.000011, 1.797784, 0.915508], [7.99592, 3.562704, 1.76931], [7.994906, 0.912421, 2.714634], [5.99526, 2.681885, 3.658347], [5.995091, 0.013997, 4.353073], [6.091931, 6.080777, 15.071365], [7.971188, 7.995409, 13.789304], [6.000115, 0.883754, 13.101632], [5.934114, 7.112749, 12.227951], [7.976073, 0.009566, 11.196505], [3.982955, 6.275172, 10.424454], [5.979775, 8.017751, 9.496291], [7.979199, 0.925131, 8.522586], [7.980615, 7.152366, 7.597558], [5.975254, 0.00608, 6.900465], [7.988003, 1.830039, 5.622951], [1.932696, 3.488891, 16.335269], [2.001687, 0.805978, 16.996939], [7.966925, 2.561666, 17.967545], [7.966328, -0.07784, 18.895128], [1.982647, 1.693083, 19.74198], [7.964491, 3.497402, 20.653564], [7.997201, 6.261929, 0.912489], [2.005992, 8.027524, 1.760905], [2.003873, 5.378506, 2.713742], [7.991892, 7.143618, 3.653617], [7.993382, 4.47509, 4.350733], [7.965546, 1.665267, 15.069099], [1.961619, 3.530767, 13.779546], [7.971015, 5.317372, 13.041118], [7.97334, 2.656211, 12.09198], [1.999612, 4.483168, 11.209273], [5.968714, 1.778396, 10.343469], [7.978932, 3.568571, 9.461441], [1.993976, 5.384061, 8.551531], [1.993407, 2.682732, 7.580533], [7.978978, 4.49133, 6.896276], [2.001171, 6.295604, 5.622359]]}, "relaxed_by_dft_angstrom": {"symbols": ["Al", "Al", "Al", "Al", "Al", "Al", "Al", "Al", "Al", "Al", "Al", "Al", "P", "Al", "Al", "Al", "Al", "Al", "Al", "Al", "Al", "Al", "Al", "Al", "Al", "Al", "Al", "Al", "Al", "Al", "Al", "Al", "Al", "Al", "Al", "Al", "Al", "Al", "Al", "Al", "Al", "Al", "Al", "Al", "Al", "Al", "Al", "Al", "Al", "Al", "Al", "Al", "Al", "Al", "Al", "Al", "Al", "Al", "Al", "Al", "Al", "Al", "Al", "Al", "Al", "Al", "Al", "Al", "Al", "Al", "Al", "Al", "Al", "Al", "Al", "Al", "Al", "Al", "Al", "Al", "Al", "Al", "Al", "Al", "Al", "Al", "Al", "Al"], "cell": [[7.9864, 0.0, 0.0], [0.0, 8.929067, 0.0], [1.963323, -0.967316, 20.647925]], "positions": [[3.973577, 7.90327, 16.161813], [3.973816, 5.282746, 16.957605], [1.999351, 7.052167, 17.918318], [1.981777, 4.4055, 18.90891], [3.96978, 6.173335, 19.735549], [9.9655, -0.969696, 20.648533], [2.006068, 1.785315, 0.903267], [3.998321, 3.556067, 1.774355], [4.000459, 0.908861, 2.713011], [2.00381, 2.676078, 3.651934], [2.006097, 0.010704, 4.349495], [1.855254, 6.052306, 15.077941], [3.979371, 8.673685, 13.896529], [1.957116, 0.904588, 13.070604], [2.011897, 7.115333, 12.208106], [3.981794, 0.032733, 11.221507], [7.977042, 6.274679, 10.377353], [1.988434, 8.015732, 9.501574], [3.985037, 0.901773, 8.537679], [3.986413, 7.137549, 7.619815], [1.993488, 0.001803, 6.899351], [3.994583, 1.833255, 5.625249], [6.002305, 3.482882, 16.341464], [5.957488, 0.810184, 17.029939], [3.970639, 2.601213, 17.963866], [3.970534, -0.076088, 18.847737], [5.961364, 1.699241, 19.753582], [3.969993, 3.499969, 20.659484], [3.999638, 6.258376, 0.915076], [5.998647, 8.026326, 1.772142], [5.997182, 5.374763, 2.716278], [4.000788, 7.140909, 3.648729], [3.999819, 4.473065, 4.354227], [3.974865, 1.928909, 15.111899], [5.991155, 3.524632, 13.779368], [3.981742, 5.415435, 13.188726], [3.981618, 2.736609, 12.134861], [5.98052, 4.49474, 11.204349], [1.993677, 1.788988, 10.339555], [3.983688, 3.55824, 9.476694], [5.98143, 5.379142, 8.544828], [5.979425, 2.673006, 7.594644], [3.986715, 4.48444, 6.905182], [5.989629, 6.302958, 5.623219], [7.964854, 7.949188, 16.32533], [7.964919, 5.282082, 17.085251], [5.944257, 7.052941, 17.91818], [5.959484, 4.40507, 18.906468], [7.963382, 6.178434, 19.758303], [5.960446, -0.968722, 20.646208], [5.99847, 1.789635, 0.911035], [7.997815, 3.555347, 1.77111], [7.996873, 0.907501, 2.71191], [5.9966, 2.678902, 3.64804], [5.997074, 0.017575, 4.351683], [6.096198, 6.051447, 15.074202], [7.974209, 8.020239, 13.782833], [6.004511, 0.903215, 13.069541], [5.953794, 7.115107, 12.205275], [7.976881, 0.022506, 11.192652], [3.982938, 6.2665, 10.395642], [5.979309, 8.016846, 9.50207], [7.97778, 0.912593, 8.525411], [7.979036, 7.145929, 7.619793], [5.978442, 0.002816, 6.90035], [7.98755, 1.835808, 5.617477], [1.943432, 3.483521, 16.34269], [1.988742, 0.809241, 17.027645], [7.964823, 2.57462, 17.972029], [7.964307, -0.074244, 18.893586], [1.979034, 1.697468, 19.753532], [7.962084, 3.495701, 20.663243], [7.998096, 6.257992, 0.91877], [2.004888, 8.023965, 1.765727], [2.00677, 5.373862, 2.717626], [7.993298, 7.144961, 3.650174], [7.995557, 4.476695, 4.350406], [7.970336, 1.668175, 15.06801], [1.971437, 3.52617, 13.780112], [7.974542, 5.32141, 13.050475], [7.975823, 2.660909, 12.10104], [1.984085, 4.495303, 11.204346], [5.972165, 1.789371, 10.340387], [7.977585, 3.568948, 9.469445], [1.98712, 5.379632, 8.543329], [1.992111, 2.673046, 7.594028], [7.978851, 4.483055, 6.894192], [1.998694, 6.298813, 5.623582]]}}, {"cell": "Σ5(210) tilt boundary with one P", "site": "interstitial, 7 neighbours at 2.39–2.79 Å and the next at 3.42", "energy_from_the_grain_eV": -0.62, "k_mesh": [6, 6, 3], "energy_eV": -48309.338379835994, "stress_GPa": [[0.4939, 0.0078, -0.0294], [0.0078, -0.0833, -0.0703], [-0.0294, -0.0703, -1.013]], "total_site_moment_bohr_magnetons": 0.0, "start_made_by": "relaxation in the learned potential PET-OMat", "start_angstrom": {"symbols": ["Al", "Al", "Al", "Al", "Al", "Al", "Al", "Al", "Al", "Al", "Al", "Al", "Al", "Al", "Al", "Al", "Al", "Al", "Al", "Al", "Al", "Al", "Al", "Al", "Al", "Al", "Al", "Al", "Al", "Al", "Al", "Al", "Al", "Al", "Al", "Al", "Al", "Al", "Al", "Al", "Al", "Al", "Al", "Al", "Al", "Al", "Al", "Al", "Al", "Al", "Al", "Al", "Al", "Al", "Al", "Al", "Al", "Al", "Al", "Al", "Al", "Al", "Al", "Al", "Al", "Al", "Al", "Al", "Al", "Al", "Al", "Al", "Al", "Al", "Al", "Al", "Al", "Al", "Al", "Al", "Al", "Al", "Al", "Al", "Al", "Al", "Al", "Al", "P"], "cell": [[7.9864, 0.0, 0.0], [0.0, 8.929067, 0.0], [1.963323, -0.967316, 20.647925]], "positions": [[3.967388, 7.999509, 16.310393], [3.965689, 5.33017, 16.996286], [1.968924, 7.090036, 17.924949], [1.971831, 4.440066, 18.864181], [3.964242, 6.213235, 19.725581], [9.959019, -0.935199, 20.622509], [2.00022, 1.817078, 0.882311], [3.991622, 3.602088, 1.72033], [3.999394, 0.911799, 2.663051], [1.995584, 2.821315, 3.586982], [1.990247, 0.270009, 4.295013], [1.980225, 6.206402, 15.044041], [3.977304, 8.034985, 13.776492], [1.989868, 0.899893, 13.081929], [1.992349, 7.134609, 12.133982], [3.983225, 0.019232, 11.203805], [8.00687, 6.265592, 10.359913], [1.998677, 8.027794, 9.416058], [4.001618, 0.892427, 8.554618], [3.939511, 7.141691, 7.495507], [1.995461, 0.27065, 6.914122], [4.048805, 1.823537, 5.600757], [5.954321, 3.534398, 16.318945], [5.961901, 0.860559, 16.990248], [3.963074, 2.624364, 17.934518], [3.965226, -0.027713, 18.872753], [5.95881, 1.736805, 19.716166], [3.964024, 3.533899, 20.625312], [3.968672, 6.305817, 0.869986], [5.992403, 8.068384, 1.715955], [5.988188, 5.459052, 2.530126], [3.938939, 7.151941, 3.707654], [4.247056, 4.447236, 4.290295], [3.97218, 1.73559, 15.045589], [5.982335, 3.563873, 13.78961], [3.985886, 5.36315, 13.093859], [3.988231, 2.66109, 12.149558], [5.986886, 4.487312, 11.250541], [1.994723, 1.786252, 10.341542], [3.993904, 3.567701, 9.491488], [5.989604, 5.449084, 8.677375], [5.990615, 2.560181, 7.661774], [4.254587, 4.431259, 6.917088], [5.998638, 6.345489, 5.597463], [7.958002, 7.994751, 16.308756], [7.962303, 5.321878, 16.979787], [5.961445, 7.089195, 17.927096], [5.959443, 4.441436, 18.869866], [7.958374, 6.205599, 19.705228], [5.955726, -0.934635, 20.623339], [5.992444, 1.833886, 0.84857], [7.99271, 3.602709, 1.719087], [7.980425, 0.913783, 2.658763], [5.990105, 2.576409, 3.545039], [5.98828, -0.029771, 4.3225], [5.965752, 6.20221, 15.053783], [7.989309, 8.037787, 13.776383], [5.981549, 0.89311, 13.105517], [5.986026, 7.133704, 12.167615], [7.990511, 0.020432, 11.20475], [3.970884, 6.265402, 10.356412], [5.990623, 8.035604, 9.500614], [7.979041, 0.893466, 8.558148], [8.044664, 7.138573, 7.506602], [5.994567, -0.046069, 6.885366], [7.931651, 1.823511, 5.600011], [1.977742, 3.534096, 16.304419], [1.972962, 0.860478, 16.987086], [7.960566, 2.62015, 17.9085], [7.958915, -0.027302, 18.861222], [1.970208, 1.73647, 19.715677], [7.95753, 3.527446, 20.574661], [8.018131, 6.304599, 0.866174], [2.001633, 8.059336, 1.792829], [1.996111, 5.410023, 2.720236], [8.037568, 7.152345, 3.691007], [7.725529, 4.450887, 4.288456], [7.968116, 1.738608, 15.042907], [1.98985, 3.572279, 13.770824], [7.978794, 5.36427, 13.099819], [7.981582, 2.662526, 12.14964], [1.992927, 4.490656, 11.201669], [5.987014, 1.794967, 10.379803], [7.982459, 3.5692, 9.490989], [1.997561, 5.393621, 8.504149], [1.995353, 2.812827, 7.622506], [7.725356, 4.432723, 6.91501], [1.995816, 4.700171, 5.607369], [2.026568, 7.175492, 5.615347]]}, "relaxed_by_dft_angstrom": {"symbols": ["Al", "Al", "Al", "Al", "Al", "Al", "Al", "Al", "Al", "Al", "Al", "Al", "Al", "Al", "Al", "Al", "Al", "Al", "Al", "Al", "Al", "Al", "Al", "Al", "Al", "Al", "Al", "Al", "Al", "Al", "Al", "Al", "Al", "Al", "Al", "Al", "Al", "Al", "Al", "Al", "Al", "Al", "Al", "Al", "Al", "Al", "Al", "Al", "Al", "Al", "Al", "Al", "Al", "Al", "Al", "Al", "Al", "Al", "Al", "Al", "Al", "Al", "Al", "Al", "Al", "Al", "Al", "Al", "Al", "Al", "Al", "Al", "Al", "Al", "Al", "Al", "Al", "Al", "Al", "Al", "Al", "Al", "Al", "Al", "Al", "Al", "Al", "Al", "P"], "cell": [[7.9864, 0.0, 0.0], [0.0, 8.929067, 0.0], [1.963323, -0.967316, 20.647925]], "positions": [[3.969592, 7.995165, 16.307851], [3.968319, 5.326594, 16.98685], [1.969879, 7.087571, 17.923011], [1.972081, 4.446253, 18.866089], [3.964513, 6.210746, 19.7175], [9.956732, -0.932564, 20.61343], [2.000152, 1.818626, 0.872089], [3.997492, 3.593204, 1.711092], [3.997312, 0.91652, 2.659404], [1.997364, 2.800326, 3.57602], [1.993179, 0.24854, 4.290989], [1.983987, 6.194538, 15.046869], [3.982593, 8.034179, 13.773884], [1.989256, 0.898678, 13.076435], [1.989962, 7.130055, 12.148665], [3.983457, 0.022557, 11.206437], [8.000132, 6.262533, 10.358564], [1.993396, 8.025975, 9.449434], [3.994195, 0.897822, 8.553441], [3.950982, 7.139932, 7.550967], [1.990796, 0.246251, 6.918833], [4.01409, 1.857983, 5.59902], [5.960298, 3.526098, 16.31816], [5.963999, 0.856734, 16.989042], [3.964945, 2.62604, 17.929295], [3.967704, -0.024094, 18.86958], [5.961321, 1.739997, 19.707449], [3.964357, 3.535969, 20.618497], [3.975638, 6.296998, 0.869447], [5.996222, 8.061611, 1.724177], [5.993096, 5.454263, 2.548942], [3.955407, 7.160543, 3.660199], [4.238341, 4.457845, 4.2869], [3.976542, 1.726711, 15.042849], [5.980284, 3.565832, 13.78823], [3.985367, 5.366832, 13.090109], [3.988028, 2.666239, 12.158519], [5.985239, 4.494228, 11.240694], [1.991544, 1.787981, 10.352447], [3.993755, 3.560563, 9.502144], [5.985639, 5.431928, 8.658029], [5.986065, 2.579367, 7.671009], [4.237658, 4.435396, 6.917438], [5.994625, 6.372014, 5.606061], [7.959369, 7.991116, 16.308645], [7.962845, 5.320639, 16.985471], [5.963349, 7.086135, 17.925258], [5.960452, 4.445453, 18.869523], [7.959604, 6.212304, 19.714071], [5.957497, -0.936164, 20.621978], [5.993154, 1.826438, 0.84871], [7.987026, 3.594153, 1.710886], [7.983425, 0.916076, 2.65371], [5.989949, 2.602339, 3.538149], [5.99445, 0.000225, 4.32215], [5.969579, 6.189931, 15.044159], [7.982001, 8.035789, 13.776256], [5.981078, 0.899499, 13.099104], [5.984421, 7.141054, 12.158541], [7.985922, 0.022844, 11.206602], [3.971664, 6.262965, 10.359404], [5.987458, 8.03059, 9.492681], [7.978094, 0.898788, 8.554569], [8.02853, 7.13692, 7.550748], [5.989429, -0.022803, 6.884161], [7.964852, 1.855609, 5.596683], [1.976345, 3.528526, 16.306889], [1.972808, 0.856416, 16.985903], [7.962022, 2.622348, 17.91383], [7.958439, -0.025127, 18.860576], [1.968761, 1.742375, 19.70703], [7.958332, 3.52808, 20.588383], [8.011311, 6.29878, 0.868095], [1.997034, 8.054201, 1.766887], [1.997962, 5.3798, 2.699356], [8.032473, 7.151756, 3.674321], [7.741144, 4.452749, 4.288672], [7.969142, 1.73538, 15.040594], [1.990657, 3.569073, 13.773844], [7.978093, 5.36633, 13.096015], [7.978821, 2.665384, 12.162714], [1.990177, 4.497032, 11.208228], [5.98517, 1.793197, 10.37956], [7.978638, 3.561053, 9.502984], [1.993758, 5.36256, 8.521551], [1.994367, 2.790566, 7.63453], [7.738241, 4.43581, 6.919699], [1.993293, 4.724102, 5.60633], [2.043728, 7.170604, 5.610647]]}}, {"cell": "clean Σ9(221) tilt boundary", "dft_version": "0.2.0", "k_mesh": [6, 6, 2], "energy_eV": -51873.95274300951, "stress_GPa": [[0.6653, -0.0, -0.0], [-0.0, 0.4298, -0.0756], [-0.0, -0.0756, -0.1205]], "total_site_moment_bohr_magnetons": 0.0, "start_made_by": "relaxation in the learned potential PET-OMat", "start_angstrom": {"symbols": ["Al", "Al", "Al", "Al", "Al", "Al", "Al", "Al", "Al", "Al", "Al", "Al", "Al", "Al", "Al", "Al", "Al", "Al", "Al", "Al", "Al", "Al", "Al", "Al", "Al", "Al", "Al", "Al", "Al", "Al", "Al", "Al", "Al", "Al", "Al", "Al", "Al", "Al", "Al", "Al", "Al", "Al", "Al", "Al", "Al", "Al", "Al", "Al", "Al", "Al", "Al", "Al", "Al", "Al", "Al", "Al", "Al", "Al", "Al", "Al", "Al", "Al", "Al", "Al", "Al", "Al", "Al", "Al", "Al", "Al", "Al", "Al", "Al", "Al", "Al", "Al", "Al", "Al", "Al", "Al", "Al", "Al", "Al", "Al", "Al", "Al", "Al", "Al", "Al", "Al", "Al", "Al", "Al", "Al", "Al", "Al"], "cell": [[8.470856, 0.0, 0.0], [0.0, 8.470856, 0.0], [-0.0, -1.976533, 22.169873]], "positions": [[0.696981, 6.234235, 17.330133], [2.10879, 0.186205, 16.924385], [0.696981, 1.96728, 18.621892], [2.10879, 4.391044, 18.980704], [0.696981, -1.683618, 19.920353], [2.10879, 0.587889, 20.543976], [0.696981, 2.988031, 21.191383], [2.10879, 5.304702, 21.759375], [0.696981, 1.185464, 0.437215], [2.10879, 3.502134, 1.005208], [0.696981, 5.902277, 1.652615], [2.10879, 8.173784, 2.276238], [0.696981, 2.099122, 3.215887], [2.10879, 4.522885, 3.574698], [0.696981, 6.30396, 5.272205], [2.10879, 0.255931, 4.866457], [0.696981, 2.575184, 16.034259], [2.10879, 4.859469, 15.412936], [0.696981, -1.197228, 14.764753], [2.10879, 1.113983, 14.130154], [0.696981, 3.473735, 13.374828], [2.10879, 5.840253, 12.779496], [0.696981, -0.286709, 12.099228], [2.10879, 2.048191, 11.437266], [0.696981, 4.441974, 10.759324], [2.10879, 6.776875, 10.097363], [0.696981, 0.649913, 9.417095], [2.10879, 3.016431, 8.821762], [0.696981, 5.376183, 8.066436], [2.10879, 7.687393, 7.431838], [0.696981, 1.630697, 6.783655], [2.10879, 3.914982, 6.162332], [3.5206, 6.234235, 17.330133], [4.932409, 0.186205, 16.924385], [3.5206, 1.96728, 18.621892], [4.932409, 4.391044, 18.980704], [3.5206, -1.683618, 19.920353], [4.932409, 0.587889, 20.543976], [3.5206, 2.988031, 21.191383], [4.932409, 5.304702, 21.759375], [3.5206, 1.185464, 0.437215], [4.932409, 3.502134, 1.005208], [3.5206, 5.902277, 1.652615], [4.932409, 8.173784, 2.276238], [3.5206, 2.099122, 3.215887], [4.932409, 4.522885, 3.574698], [3.5206, 6.30396, 5.272205], [4.932409, 0.255931, 4.866457], [3.5206, 2.575184, 16.034259], [4.932409, 4.859469, 15.412936], [3.5206, -1.197228, 14.764753], [4.932409, 1.113983, 14.130154], [3.5206, 3.473735, 13.374828], [4.932409, 5.840253, 12.779496], [3.5206, -0.286709, 12.099228], [4.932409, 2.048191, 11.437266], [3.5206, 4.441974, 10.759324], [4.932409, 6.776875, 10.097363], [3.5206, 0.649913, 9.417095], [4.932409, 3.016431, 8.821762], [3.5206, 5.376183, 8.066436], [4.932409, 7.687393, 7.431838], [3.5206, 1.630697, 6.783655], [4.932409, 3.914982, 6.162332], [6.344218, 6.234235, 17.330133], [7.756028, 0.186205, 16.924385], [6.344218, 1.96728, 18.621892], [7.756028, 4.391044, 18.980704], [6.344218, -1.683618, 19.920353], [7.756028, 0.587889, 20.543976], [6.344218, 2.988031, 21.191383], [7.756028, 5.304702, 21.759375], [6.344218, 1.185464, 0.437215], [7.756028, 3.502134, 1.005208], [6.344218, 5.902277, 1.652615], [7.756028, 8.173784, 2.276238], [6.344218, 2.099122, 3.215887], [7.756028, 4.522885, 3.574698], [6.344218, 6.30396, 5.272205], [7.756028, 0.255931, 4.866457], [6.344218, 2.575184, 16.034259], [7.756028, 4.859469, 15.412936], [6.344218, -1.197228, 14.764753], [7.756028, 1.113983, 14.130154], [6.344218, 3.473735, 13.374828], [7.756028, 5.840253, 12.779496], [6.344218, -0.286709, 12.099228], [7.756028, 2.048191, 11.437266], [6.344218, 4.441974, 10.759324], [7.756028, 6.776875, 10.097363], [6.344218, 0.649913, 9.417095], [7.756028, 3.016431, 8.821762], [6.344218, 5.376183, 8.066436], [7.756028, 7.687393, 7.431838], [6.344218, 1.630697, 6.783655], [7.756028, 3.914982, 6.162332]]}, "relaxed_by_dft_angstrom": {"symbols": ["Al", "Al", "Al", "Al", "Al", "Al", "Al", "Al", "Al", "Al", "Al", "Al", "Al", "Al", "Al", "Al", "Al", "Al", "Al", "Al", "Al", "Al", "Al", "Al", "Al", "Al", "Al", "Al", "Al", "Al", "Al", "Al", "Al", "Al", "Al", "Al", "Al", "Al", "Al", "Al", "Al", "Al", "Al", "Al", "Al", "Al", "Al", "Al", "Al", "Al", "Al", "Al", "Al", "Al", "Al", "Al", "Al", "Al", "Al", "Al", "Al", "Al", "Al", "Al", "Al", "Al", "Al", "Al", "Al", "Al", "Al", "Al", "Al", "Al", "Al", "Al", "Al", "Al", "Al", "Al", "Al", "Al", "Al", "Al", "Al", "Al", "Al", "Al", "Al", "Al", "Al", "Al", "Al", "Al", "Al", "Al"], "cell": [[8.470856, 0.0, 0.0], [0.0, 8.470856, 0.0], [0.0, -1.976533, 22.169873]], "positions": [[0.696981, 6.229001, 17.336479], [2.10879, 0.177222, 16.872557], [0.696981, 1.940327, 18.605692], [2.10879, 4.371226, 19.00581], [0.696981, -1.684727, 19.921226], [2.10879, 0.599334, 20.554629], [0.696981, 2.985345, 21.175423], [2.10879, 5.308832, 21.767718], [0.696981, 1.181334, 0.428872], [2.10879, 3.50482, 1.021167], [0.696981, 5.890831, 1.641961], [2.10879, 8.174893, 2.275364], [0.696981, 2.118939, 3.190781], [2.10879, 4.549839, 3.590899], [0.696981, 6.312944, 5.324033], [2.10879, 0.261165, 4.860111], [0.696981, 2.576846, 16.02574], [2.10879, 4.871409, 15.406802], [0.696981, -1.206397, 14.759712], [2.10879, 1.113511, 14.11714], [0.696981, 3.477314, 13.383515], [2.10879, 5.834682, 12.773413], [0.696981, -0.284554, 12.097152], [2.10879, 2.055143, 11.438552], [0.696981, 4.435023, 10.758039], [2.10879, 6.774719, 10.099438], [0.696981, 0.655483, 9.423177], [2.10879, 3.012851, 8.813076], [0.696981, 5.376655, 8.079451], [2.10879, 7.696562, 7.436878], [0.696981, 1.618757, 6.789789], [2.10879, 3.913319, 6.170851], [3.5206, 6.229001, 17.336479], [4.932409, 0.177222, 16.872557], [3.5206, 1.940327, 18.605692], [4.932409, 4.371226, 19.00581], [3.5206, -1.684727, 19.921226], [4.932409, 0.599334, 20.554629], [3.5206, 2.985345, 21.175423], [4.932409, 5.308832, 21.767718], [3.5206, 1.181334, 0.428872], [4.932409, 3.50482, 1.021167], [3.5206, 5.890831, 1.641961], [4.932409, 8.174893, 2.275364], [3.5206, 2.118939, 3.190781], [4.932409, 4.549839, 3.590899], [3.5206, 6.312944, 5.324033], [4.932409, 0.261165, 4.860111], [3.5206, 2.576846, 16.02574], [4.932409, 4.871409, 15.406802], [3.5206, -1.206397, 14.759712], [4.932409, 1.113511, 14.11714], [3.5206, 3.477314, 13.383515], [4.932409, 5.834682, 12.773413], [3.5206, -0.284554, 12.097152], [4.932409, 2.055143, 11.438552], [3.5206, 4.435023, 10.758039], [4.932409, 6.774719, 10.099438], [3.5206, 0.655483, 9.423177], [4.932409, 3.012851, 8.813076], [3.5206, 5.376655, 8.079451], [4.932409, 7.696562, 7.436878], [3.5206, 1.618757, 6.789789], [4.932409, 3.913319, 6.170851], [6.344218, 6.229001, 17.336479], [7.756028, 0.177222, 16.872557], [6.344218, 1.940327, 18.605692], [7.756028, 4.371226, 19.00581], [6.344218, -1.684727, 19.921226], [7.756028, 0.599334, 20.554629], [6.344218, 2.985345, 21.175423], [7.756028, 5.308832, 21.767718], [6.344218, 1.181334, 0.428872], [7.756028, 3.50482, 1.021167], [6.344218, 5.890831, 1.641961], [7.756028, 8.174893, 2.275364], [6.344218, 2.118939, 3.190781], [7.756028, 4.549839, 3.590899], [6.344218, 6.312944, 5.324033], [7.756028, 0.261165, 4.860111], [6.344218, 2.576846, 16.02574], [7.756028, 4.871409, 15.406802], [6.344218, -1.206397, 14.759712], [7.756028, 1.113511, 14.11714], [6.344218, 3.477314, 13.383515], [7.756028, 5.834682, 12.773413], [6.344218, -0.284554, 12.097152], [7.756028, 2.055143, 11.438552], [6.344218, 4.435023, 10.758039], [7.756028, 6.774719, 10.099438], [6.344218, 0.655483, 9.423177], [7.756028, 3.012851, 8.813076], [6.344218, 5.376655, 8.079451], [7.756028, 7.696562, 7.436878], [6.344218, 1.618757, 6.789789], [7.756028, 3.913319, 6.170851]]}}, {"cell": "Σ9(221) tilt boundary with one P", "site": "interstitial, with like sites only 2.81 Å apart, 5 neighbours at 2.36–2.67 Å and the next at 3.07", "energy_from_the_grain_eV": -0.778, "k_mesh": [6, 6, 2], "energy_eV": -52633.201910750286, "stress_GPa": [[-0.1475, -0.0, -0.0], [-0.0, -0.7477, -0.085], [-0.0, -0.085, -1.4716]], "total_site_moment_bohr_magnetons": 0.0, "start_made_by": "relaxation in the learned potential PET-OMat", "start_angstrom": {"symbols": ["Al", "Al", "Al", "Al", "Al", "Al", "Al", "Al", "Al", "Al", "Al", "Al", "Al", "Al", "Al", "Al", "Al", "Al", "Al", "Al", "Al", "Al", "Al", "Al", "Al", "Al", "Al", "Al", "Al", "Al", "Al", "Al", "Al", "Al", "Al", "Al", "Al", "Al", "Al", "Al", "Al", "Al", "Al", "Al", "Al", "Al", "Al", "Al", "Al", "Al", "Al", "Al", "Al", "Al", "Al", "Al", "Al", "Al", "Al", "Al", "Al", "Al", "Al", "Al", "Al", "Al", "Al", "Al", "Al", "Al", "Al", "Al", "Al", "Al", "Al", "Al", "Al", "Al", "Al", "Al", "Al", "Al", "Al", "Al", "Al", "Al", "Al", "Al", "Al", "Al", "Al", "Al", "Al", "Al", "Al", "Al", "P"], "cell": [[8.470856, 0.0, 0.0], [0.0, 8.470856, 0.0], [0.0, -1.976533, 22.169873]], "positions": [[0.699385, 6.302081, 17.328448], [2.081618, 0.201487, 16.627756], [0.696831, 1.671856, 18.619483], [1.559305, 4.44364, 19.285944], [0.672315, -1.533208, 19.950354], [2.098148, 0.62634, 20.750791], [0.680241, 2.940997, 21.277232], [2.104431, 5.354305, 21.806997], [0.693169, 1.170893, 0.52735], [2.115725, 3.514582, 1.139168], [0.695971, 5.918483, 1.649513], [2.111471, 8.170674, 2.342365], [0.701157, 2.180569, 3.295427], [2.111009, 4.647683, 3.626826], [0.698565, 6.349046, 5.373634], [2.110685, 0.285408, 4.892252], [0.724234, 2.578639, 15.983777], [2.109015, 4.922681, 15.360133], [0.686053, -1.215014, 14.674218], [2.105654, 1.131272, 14.00439], [0.695344, 3.498616, 13.365021], [2.109746, 5.836324, 12.726115], [0.696322, -0.268258, 12.049372], [2.109832, 2.079185, 11.392878], [0.699464, 4.444339, 10.73059], [2.109632, 6.7847, 10.075022], [0.696149, 0.673197, 9.408348], [2.108446, 3.0308, 8.792359], [0.69748, 5.3865, 8.07029], [2.10889, 7.714133, 7.447824], [0.697048, 1.636223, 6.795967], [2.108499, 3.917178, 6.16273], [3.521073, 6.312201, 17.348952], [4.960528, 0.201487, 16.627756], [3.521073, 1.35918, 18.618089], [5.482842, 4.44364, 19.285944], [3.521073, -1.613005, 19.955441], [4.943999, 0.62634, 20.750791], [3.521073, 3.003845, 21.143755], [4.937716, 5.354305, 21.806997], [3.521073, 1.182573, 0.519674], [4.926422, 3.514582, 1.139168], [3.521073, 5.901793, 1.620234], [4.930676, 8.170674, 2.342365], [3.521073, 2.178665, 3.283155], [4.931137, 4.647683, 3.626826], [3.521073, 6.346788, 5.373517], [4.931462, 0.285408, 4.892252], [3.521073, 2.573265, 15.97127], [4.933132, 4.922681, 15.360133], [3.521073, -1.204293, 14.690105], [4.936492, 1.131272, 14.00439], [3.521073, 3.493542, 13.359116], [4.932401, 5.836324, 12.726115], [3.521073, -0.279432, 12.047935], [4.932314, 2.079185, 11.392878], [3.521073, 4.446287, 10.730093], [4.932515, 6.7847, 10.075022], [3.521073, 0.672876, 9.404902], [4.933701, 3.0308, 8.792359], [3.521073, 5.384983, 8.06761], [4.933257, 7.714133, 7.447824], [3.521073, 1.638295, 6.796139], [4.933648, 3.917178, 6.16273], [6.342761, 6.302081, 17.328448], [7.756501, 0.156171, 16.717828], [6.345316, 1.671856, 18.619483], [7.756501, 3.939404, 17.95499], [6.369832, -1.533208, 19.950354], [7.756501, 0.66709, 20.74541], [6.361906, 2.940997, 21.277232], [7.756501, 5.319507, 21.724038], [6.348978, 1.170893, 0.52735], [7.756501, 3.486867, 1.193263], [6.346175, 5.918483, 1.649513], [7.756501, 8.162625, 2.324343], [6.34099, 2.180569, 3.295427], [7.756501, 4.648896, 3.644356], [6.343582, 6.349046, 5.373634], [7.756501, 0.285309, 4.882196], [6.317912, 2.578639, 15.983777], [7.756501, 4.9159, 15.33294], [6.356094, -1.215014, 14.674218], [7.756501, 1.141267, 14.071179], [6.346802, 3.498616, 13.365021], [7.756501, 5.847415, 12.699324], [6.345825, -0.268258, 12.049372], [7.756501, 2.079381, 11.417801], [6.342683, 4.444339, 10.73059], [7.756501, 6.785871, 10.06871], [6.345998, 0.673197, 9.408348], [7.756501, 3.026818, 8.800107], [6.344667, 5.3865, 8.07029], [7.756501, 7.716324, 7.440208], [6.345099, 1.636223, 6.795967], [7.756501, 3.915811, 6.173816], [3.521073, 3.757245, 18.156063]]}, "relaxed_by_dft_angstrom": {"symbols": ["Al", "Al", "Al", "Al", "Al", "Al", "Al", "Al", "Al", "Al", "Al", "Al", "Al", "Al", "Al", "Al", "Al", "Al", "Al", "Al", "Al", "Al", "Al", "Al", "Al", "Al", "Al", "Al", "Al", "Al", "Al", "Al", "Al", "Al", "Al", "Al", "Al", "Al", "Al", "Al", "Al", "Al", "Al", "Al", "Al", "Al", "Al", "Al", "Al", "Al", "Al", "Al", "Al", "Al", "Al", "Al", "Al", "Al", "Al", "Al", "Al", "Al", "Al", "Al", "Al", "Al", "Al", "Al", "Al", "Al", "Al", "Al", "Al", "Al", "Al", "Al", "Al", "Al", "Al", "Al", "Al", "Al", "Al", "Al", "Al", "Al", "Al", "Al", "Al", "Al", "Al", "Al", "Al", "Al", "Al", "Al", "P"], "cell": [[8.470856, 0.0, 0.0], [0.0, 8.470856, 0.0], [0.0, -1.976533, 22.169873]], "positions": [[0.691825, 6.308292, 17.304608], [2.090934, 0.187262, 16.693719], [0.691014, 1.685628, 18.642049], [1.538295, 4.471973, 19.247169], [0.672166, -1.53961, 19.949527], [2.087502, 0.611127, 20.741622], [0.682182, 2.952793, 21.291113], [2.104287, 5.359628, 21.797092], [0.696411, 1.195508, 0.535214], [2.116449, 3.525066, 1.122673], [0.697651, 5.938444, 1.670119], [2.111665, 8.190329, 2.335015], [0.698758, 2.167965, 3.319537], [2.110625, 4.622406, 3.611909], [0.699607, 6.334952, 5.350937], [2.113027, 0.264708, 4.89639], [0.714931, 2.546078, 15.981249], [2.092921, 4.896872, 15.353087], [0.688665, -1.203498, 14.672851], [2.118272, 1.130272, 14.03402], [0.697122, 3.496389, 13.350975], [2.110824, 5.848439, 12.725299], [0.703232, -0.265894, 12.050665], [2.111504, 2.0763, 11.398794], [0.701664, 4.446849, 10.732598], [2.109007, 6.788453, 10.072334], [0.696204, 0.676407, 9.408225], [2.108586, 3.033592, 8.792483], [0.697351, 5.386554, 8.06624], [2.10671, 7.713692, 7.446546], [0.695843, 1.635298, 6.786934], [2.108013, 3.914791, 6.156113], [3.521073, 6.281659, 17.321904], [4.951213, 0.187262, 16.693719], [3.521073, 1.365906, 18.641894], [5.503852, 4.471973, 19.247169], [3.521073, -1.58727, 19.927752], [4.954645, 0.611127, 20.741622], [3.521073, 3.003646, 21.163351], [4.937859, 5.359628, 21.797092], [3.521073, 1.189917, 0.518259], [4.925697, 3.525066, 1.122673], [3.521073, 5.924679, 1.637386], [4.930481, 8.190329, 2.335015], [3.521073, 2.154327, 3.293467], [4.931522, 4.622406, 3.611909], [3.521073, 6.332423, 5.3483], [4.929119, 0.264708, 4.89639], [3.521073, 2.56782, 16.017063], [4.949226, 4.896872, 15.353087], [3.521073, -1.211542, 14.694731], [4.923874, 1.130272, 14.03402], [3.521073, 3.492023, 13.367937], [4.931323, 5.848439, 12.725299], [3.521073, -0.276732, 12.044959], [4.930643, 2.0763, 11.398794], [3.521073, 4.448834, 10.737679], [4.93314, 6.788453, 10.072334], [3.521073, 0.675845, 9.407505], [4.93356, 3.033592, 8.792483], [3.521073, 5.38779, 8.062119], [4.935436, 7.713692, 7.446546], [3.521073, 1.63661, 6.787869], [4.934134, 3.914791, 6.156113], [6.350322, 6.308292, 17.304608], [7.756501, 0.168909, 16.741891], [6.351132, 1.685628, 18.642049], [7.756501, 3.937821, 17.889832], [6.36998, -1.53961, 19.949527], [7.756501, 0.65543, 20.743737], [6.359965, 2.952793, 21.291113], [7.756501, 5.329026, 21.748006], [6.345735, 1.195508, 0.535214], [7.756501, 3.511156, 1.173195], [6.344496, 5.938444, 1.670119], [7.756501, 8.189668, 2.314315], [6.343388, 2.167965, 3.319537], [7.756501, 4.626697, 3.636541], [6.34254, 6.334952, 5.350937], [7.756501, 0.26809, 4.882977], [6.327216, 2.546078, 15.981249], [7.756501, 4.897801, 15.323822], [6.353481, -1.203498, 14.672851], [7.756501, 1.137751, 14.056517], [6.345025, 3.496389, 13.350975], [7.756501, 5.855707, 12.700684], [6.338915, -0.265894, 12.050665], [7.756501, 2.077195, 11.412888], [6.340483, 4.446849, 10.732598], [7.756501, 6.786551, 10.070723], [6.345942, 0.676407, 9.408225], [7.756501, 3.029956, 8.798898], [6.344795, 5.386554, 8.06624], [7.756501, 7.711873, 7.438911], [6.346304, 1.635298, 6.786934], [7.756501, 3.920033, 6.171166], [3.521073, 3.75644, 18.19122]]}}, {"cell": "Σ9(221) tilt boundary with one P", "site": "interstitial, with like sites only 2.81 Å apart, 6 neighbours at 2.35–2.96 Å and the next at 3.43", "energy_from_the_grain_eV": -0.663, "k_mesh": [6, 6, 2], "energy_eV": -52633.07891952139, "stress_GPa": [[-0.1943, -0.0, -0.0], [-0.0, -0.7553, -0.0983], [-0.0, -0.0983, -1.5284]], "total_site_moment_bohr_magnetons": 0.0, "start_made_by": "relaxation in the learned potential PET-OMat", "start_angstrom": {"symbols": ["Al", "Al", "Al", "Al", "Al", "Al", "Al", "Al", "Al", "Al", "Al", "Al", "Al", "Al", "Al", "Al", "Al", "Al", "Al", "Al", "Al", "Al", "Al", "Al", "Al", "Al", "Al", "Al", "Al", "Al", "Al", "Al", "Al", "Al", "Al", "Al", "Al", "Al", "Al", "Al", "Al", "Al", "Al", "Al", "Al", "Al", "Al", "Al", "Al", "Al", "Al", "Al", "Al", "Al", "Al", "Al", "Al", "Al", "Al", "Al", "Al", "Al", "Al", "Al", "Al", "Al", "Al", "Al", "Al", "Al", "Al", "Al", "Al", "Al", "Al", "Al", "Al", "Al", "Al", "Al", "Al", "Al", "Al", "Al", "Al", "Al", "Al", "Al", "Al", "Al", "Al", "Al", "Al", "Al", "Al", "Al", "P"], "cell": [[8.470856, 0.0, 0.0], [0.0, 8.470856, 0.0], [0.0, -1.976533, 22.169873]], "positions": [[0.697927, 6.208309, 17.322855], [2.109264, 0.15647, 16.886346], [0.699366, 1.930107, 18.589797], [2.109264, 4.356918, 18.981592], [0.696101, -1.713459, 19.878162], [2.109264, 0.583055, 20.502339], [0.698307, 2.98858, 21.127847], [2.109264, 5.297749, 21.744997], [0.692743, 1.162556, 0.318928], [2.109264, 3.505077, 0.946282], [0.701067, 5.845013, 1.59936], [2.109264, 8.178069, 2.228982], [0.665887, 2.112136, 2.920418], [2.109264, 4.475703, 3.604556], [0.163603, 6.225611, 5.573886], [2.109264, 0.898158, 4.865583], [0.697231, 2.560624, 16.031634], [2.109264, 4.851718, 15.41848], [0.698332, -1.217677, 14.782109], [2.109264, 1.098363, 14.141946], [0.697427, 3.469777, 13.415529], [2.109264, 5.826945, 12.80503], [0.696868, -0.309941, 12.139343], [2.109264, 2.048159, 11.498395], [0.698982, 4.438295, 10.813923], [2.109264, 6.760125, 10.112253], [0.707105, 0.636318, 9.525091], [2.109264, 3.030637, 8.893487], [0.690649, 5.356094, 8.110053], [2.109264, 7.679223, 7.389914], [0.690368, 1.60275, 6.993263], [2.109264, 3.866891, 6.203792], [3.520602, 6.208309, 17.322855], [4.932394, 0.155244, 16.891147], [3.519162, 1.930107, 18.589797], [4.929918, 4.356087, 18.979176], [3.522427, -1.713459, 19.878162], [4.934454, 0.576516, 20.499605], [3.520221, 2.98858, 21.127847], [4.933298, 5.294018, 21.757928], [3.525786, 1.162556, 0.318928], [4.945414, 3.514555, 0.927908], [3.517462, 5.845013, 1.59936], [4.90389, 8.170178, 2.25013], [3.552641, 2.112136, 2.920418], [4.931578, 4.482909, 3.568295], [4.054926, 6.225611, 5.573886], [4.925437, 0.560378, 4.877585], [3.521297, 2.560624, 16.031634], [4.934177, 4.853271, 15.42272], [3.520197, -1.217677, 14.782109], [4.932128, 1.097444, 14.144303], [3.521101, 3.469777, 13.415529], [4.933483, 5.82453, 12.811769], [3.52166, -0.309941, 12.139343], [4.927926, 2.05124, 11.500372], [3.519546, 4.438295, 10.813923], [4.934485, 6.751149, 10.129386], [3.511424, 0.636318, 9.525091], [4.937705, 3.038963, 8.899291], [3.527879, 5.356094, 8.110053], [4.952407, 7.743981, 7.533732], [3.52816, 1.60275, 6.993263], [4.961952, 3.751826, 6.175179], [6.344692, 6.209838, 17.336117], [7.75699, 0.155244, 16.891147], [6.344692, 1.930635, 18.581352], [7.759467, 4.356087, 18.979176], [6.344692, -1.713958, 19.908773], [7.75493, 0.576516, 20.499605], [6.344692, 2.983097, 21.100686], [7.756087, 5.294018, 21.757928], [6.344692, 1.151459, 0.391789], [7.743971, 3.514555, 0.927908], [6.344692, 5.856572, 1.572778], [7.785495, 8.170178, 2.25013], [6.344692, 2.151644, 3.032266], [7.757807, 4.482909, 3.568295], [6.344692, 6.789842, 4.257469], [7.763948, 0.560378, 4.877585], [6.344692, 2.562252, 16.027185], [7.755207, 4.853271, 15.42272], [6.344692, -1.218982, 14.790794], [7.757256, 1.097444, 14.144303], [6.344692, 3.469807, 13.410456], [7.755901, 5.82453, 12.811769], [6.344692, -0.308156, 12.155937], [7.761458, 2.05124, 11.500372], [6.344692, 4.44832, 10.800024], [7.754899, 6.751149, 10.129386], [6.344692, 0.658708, 9.573953], [7.751679, 3.038963, 8.899291], [6.344692, 5.373174, 8.025662], [7.736978, 7.743981, 7.533732], [6.344692, 1.554525, 6.987686], [7.727432, 3.751826, 6.175179], [2.109264, 6.992757, 4.42884]]}, "relaxed_by_dft_angstrom": {"symbols": ["Al", "Al", "Al", "Al", "Al", "Al", "Al", "Al", "Al", "Al", "Al", "Al", "Al", "Al", "Al", "Al", "Al", "Al", "Al", "Al", "Al", "Al", "Al", "Al", "Al", "Al", "Al", "Al", "Al", "Al", "Al", "Al", "Al", "Al", "Al", "Al", "Al", "Al", "Al", "Al", "Al", "Al", "Al", "Al", "Al", "Al", "Al", "Al", "Al", "Al", "Al", "Al", "Al", "Al", "Al", "Al", "Al", "Al", "Al", "Al", "Al", "Al", "Al", "Al", "Al", "Al", "Al", "Al", "Al", "Al", "Al", "Al", "Al", "Al", "Al", "Al", "Al", "Al", "Al", "Al", "Al", "Al", "Al", "Al", "Al", "Al", "Al", "Al", "Al", "Al", "Al", "Al", "Al", "Al", "Al", "Al", "P"], "cell": [[8.470856, 0.0, 0.0], [0.0, 8.470856, 0.0], [0.0, -1.976533, 22.169873]], "positions": [[0.698437, 6.206758, 17.326155], [2.109264, 0.160748, 16.896028], [0.698976, 1.937785, 18.58786], [2.109264, 4.360757, 18.990185], [0.698677, -1.710795, 19.883634], [2.109264, 0.583855, 20.498352], [0.698788, 2.984332, 21.129489], [2.109264, 5.294489, 21.758107], [0.704325, 1.155676, 0.336384], [2.109264, 3.50639, 0.939314], [0.687673, 5.858725, 1.600396], [2.109264, 8.165989, 2.276003], [0.671488, 2.107304, 2.947737], [2.109264, 4.484498, 3.588256], [0.151046, 6.209182, 5.518183], [2.109264, 0.937405, 4.875894], [0.699721, 2.570392, 16.034481], [2.109264, 4.858006, 15.416814], [0.69679, -1.213741, 14.785269], [2.109264, 1.101739, 14.147201], [0.697701, 3.471375, 13.417326], [2.109264, 5.828764, 12.803784], [0.698135, -0.305433, 12.140318], [2.109264, 2.046429, 11.494847], [0.700775, 4.435293, 10.81342], [2.109264, 6.759228, 10.116987], [0.70599, 0.631096, 9.513412], [2.109264, 3.024487, 8.897708], [0.690518, 5.349707, 8.110452], [2.109264, 7.673645, 7.380364], [0.677767, 1.609951, 6.989441], [2.109264, 3.842479, 6.189042], [3.520091, 6.206758, 17.326155], [4.930992, 0.159744, 16.893619], [3.519552, 1.937785, 18.58786], [4.928443, 4.363113, 18.978172], [3.519852, -1.710795, 19.883634], [4.929964, 0.573606, 20.491389], [3.51974, 2.984332, 21.129489], [4.934104, 5.288081, 21.748804], [3.514204, 1.155676, 0.336384], [4.942967, 3.504068, 0.913786], [3.530856, 5.858725, 1.600396], [4.914644, 8.18219, 2.2466], [3.547041, 2.107304, 2.947737], [4.937036, 4.453407, 3.55565], [4.067482, 6.209182, 5.518183], [4.93348, 0.565885, 4.884726], [3.518807, 2.570392, 16.034481], [4.935105, 4.855966, 15.424426], [3.521738, -1.213741, 14.785269], [4.93027, 1.100797, 14.149696], [3.520827, 3.471375, 13.417326], [4.934034, 5.827483, 12.811028], [3.520394, -0.305433, 12.140318], [4.92966, 2.047544, 11.501086], [3.517753, 4.435293, 10.81342], [4.93316, 6.752221, 10.13795], [3.512538, 0.631096, 9.513412], [4.937242, 3.02697, 8.911034], [3.52801, 5.349707, 8.110452], [4.951789, 7.729413, 7.526536], [3.540762, 1.609951, 6.989441], [4.964064, 3.770328, 6.193791], [6.344692, 6.21728, 17.335793], [7.758392, 0.159744, 16.893619], [6.344692, 1.943969, 18.580728], [7.760941, 4.363113, 18.978172], [6.344692, -1.713641, 19.904529], [7.75942, 0.573606, 20.491389], [6.344692, 2.97567, 21.103524], [7.755281, 5.288081, 21.748804], [6.344692, 1.147651, 0.370491], [7.746417, 3.504068, 0.913786], [6.344692, 5.859973, 1.570824], [7.774741, 8.18219, 2.2466], [6.344692, 2.124979, 3.018801], [7.752348, 4.453407, 3.55565], [6.344692, 6.795892, 4.187756], [7.755904, 0.565885, 4.884726], [6.344692, 2.56484, 16.026796], [7.754279, 4.855966, 15.424426], [6.344692, -1.217375, 14.792886], [7.759114, 1.100797, 14.149696], [6.344692, 3.470234, 13.410249], [7.75535, 5.827483, 12.811028], [6.344692, -0.305104, 12.158232], [7.759724, 2.047544, 11.501086], [6.344692, 4.444464, 10.802577], [7.756225, 6.752221, 10.13795], [6.344692, 0.647715, 9.555845], [7.752142, 3.02697, 8.911034], [6.344692, 5.370891, 8.058945], [7.737595, 7.729413, 7.526536], [6.344692, 1.570812, 6.982033], [7.72532, 3.770328, 6.193791], [2.109264, 7.015558, 4.493793]]}}, {"cell": "Σ9(221) tilt boundary with one P", "site": "interstitial, with the grains slid, 8 neighbours at 2.36–2.95 Å and the next at 3.66", "energy_from_the_grain_eV": -0.652, "k_mesh": [6, 6, 2], "energy_eV": -52633.08077322445, "stress_GPa": [[0.0169, -0.0, -0.0], [-0.0, -0.6828, -0.0089], [-0.0, -0.0089, -1.429]], "total_site_moment_bohr_magnetons": 0.0, "start_made_by": "relaxation in the learned potential PET-OMat", "start_angstrom": {"symbols": ["Al", "Al", "Al", "Al", "Al", "Al", "Al", "Al", "Al", "Al", "Al", "Al", "Al", "Al", "Al", "Al", "Al", "Al", "Al", "Al", "Al", "Al", "Al", "Al", "Al", "Al", "Al", "Al", "Al", "Al", "Al", "Al", "Al", "Al", "Al", "Al", "Al", "Al", "Al", "Al", "Al", "Al", "Al", "Al", "Al", "Al", "Al", "Al", "Al", "Al", "Al", "Al", "Al", "Al", "Al", "Al", "Al", "Al", "Al", "Al", "Al", "Al", "Al", "Al", "Al", "Al", "Al", "Al", "Al", "Al", "Al", "Al", "Al", "Al", "Al", "Al", "Al", "Al", "Al", "Al", "Al", "Al", "Al", "Al", "Al", "Al", "Al", "Al", "Al", "Al", "Al", "Al", "Al", "Al", "Al", "Al", "P"], "cell": [[8.470856, 0.0, 0.0], [0.0, 8.470856, 0.0], [0.0, -1.976533, 22.169873]], "positions": [[0.699211, 6.287934, 17.169363], [2.113175, 0.25811, 17.469822], [0.700341, 2.671454, 18.437735], [2.113417, 4.937341, 19.133897], [0.719164, -1.0956, 19.657603], [2.115841, 1.22412, 20.280773], [0.700708, 3.553775, 21.12051], [2.104912, 5.90031, 21.767236], [0.705953, 1.755113, 0.104952], [2.088923, 4.056104, 0.836426], [1.077118, 6.816127, 2.861386], [2.14603, 9.163498, 2.165759], [0.686688, 2.184959, 4.012216], [2.146667, 4.476449, 3.474198], [0.706475, 5.922516, 5.475743], [2.136084, -0.154655, 4.84059], [0.697009, 2.09041, 15.886351], [2.110594, 4.522498, 15.499352], [0.697142, -1.576619, 14.59837], [2.110005, 0.711357, 13.985417], [0.69748, 3.13368, 13.363919], [2.109136, 5.434049, 12.716124], [0.697238, -0.665473, 11.968746], [2.107785, 1.701118, 11.384751], [0.696604, 4.035201, 10.709369], [2.109868, 6.374463, 10.052721], [0.695047, 0.290297, 9.373362], [2.104879, 2.629949, 8.725203], [0.6948, 4.979168, 8.074439], [2.10761, 7.338487, 7.433856], [0.68642, 1.213935, 6.724304], [2.107141, 3.565291, 6.105571], [3.521074, 6.299406, 17.191233], [4.928972, 0.25811, 17.469822], [3.521074, 2.671758, 18.433162], [4.928731, 4.937341, 19.133897], [3.521074, -1.135643, 19.737844], [4.926306, 1.22412, 20.280773], [3.521074, 3.574407, 21.155302], [4.937235, 5.90031, 21.767236], [3.521074, 1.830831, 0.098842], [4.953225, 4.056104, 0.836426], [3.521074, 6.448956, 1.681378], [4.896118, 9.163498, 2.165759], [3.521074, 2.160947, 4.050706], [4.89548, 4.476449, 3.474198], [3.521074, 5.962418, 5.416998], [4.906063, -0.154655, 4.84059], [3.521074, 2.09614, 15.880878], [4.931553, 4.522498, 15.499352], [3.521074, -1.580751, 14.606995], [4.932142, 0.711357, 13.985417], [3.521074, 3.134446, 13.358471], [4.933011, 5.434049, 12.716124], [3.521074, -0.669461, 11.975573], [4.934362, 1.701118, 11.384751], [3.521074, 4.034337, 10.705204], [4.932279, 6.374463, 10.052721], [3.521074, 0.29055, 9.394884], [4.937268, 2.629949, 8.725203], [3.521074, 4.990142, 8.057068], [4.934537, 7.338487, 7.433856], [3.521074, 1.234297, 6.787334], [4.935006, 3.565291, 6.105571], [6.342936, 6.287934, 17.169363], [7.756502, 0.256984, 17.46724], [6.341807, 2.671454, 18.437735], [7.756502, 4.92541, 19.108565], [6.322983, -1.0956, 19.657603], [7.756502, 1.221543, 20.293087], [6.341439, 3.553775, 21.12051], [7.756502, 5.979943, 21.601316], [6.336194, 1.755113, 0.104952], [7.756502, 3.97823, 0.847041], [5.965029, 6.816127, 2.861386], [7.756502, 9.058776, 2.160931], [6.355459, 2.184959, 4.012216], [7.756502, 4.544113, 3.474344], [6.335672, 5.922516, 5.475743], [7.756502, -0.242995, 4.751945], [6.345138, 2.09041, 15.886351], [7.756502, 4.518711, 15.494639], [6.345005, -1.576619, 14.59837], [7.756502, 0.712929, 13.981265], [6.344667, 3.13368, 13.363919], [7.756502, 5.435218, 12.712071], [6.344909, -0.665473, 11.968746], [7.756502, 1.702907, 11.381499], [6.345543, 4.035201, 10.709369], [7.756502, 6.380414, 10.048144], [6.347101, 0.290297, 9.373362], [7.756502, 2.624584, 8.717748], [6.347347, 4.979168, 8.074439], [7.756502, 7.337976, 7.404519], [6.355727, 1.213935, 6.724304], [7.756502, 3.559961, 6.091172], [7.756502, 6.476885, 1.366265]]}, "relaxed_by_dft_angstrom": {"symbols": ["Al", "Al", "Al", "Al", "Al", "Al", "Al", "Al", "Al", "Al", "Al", "Al", "Al", "Al", "Al", "Al", "Al", "Al", "Al", "Al", "Al", "Al", "Al", "Al", "Al", "Al", "Al", "Al", "Al", "Al", "Al", "Al", "Al", "Al", "Al", "Al", "Al", "Al", "Al", "Al", "Al", "Al", "Al", "Al", "Al", "Al", "Al", "Al", "Al", "Al", "Al", "Al", "Al", "Al", "Al", "Al", "Al", "Al", "Al", "Al", "Al", "Al", "Al", "Al", "Al", "Al", "Al", "Al", "Al", "Al", "Al", "Al", "Al", "Al", "Al", "Al", "Al", "Al", "Al", "Al", "Al", "Al", "Al", "Al", "Al", "Al", "Al", "Al", "Al", "Al", "Al", "Al", "Al", "Al", "Al", "Al", "P"], "cell": [[8.470856, 0.0, 0.0], [0.0, 8.470856, 0.0], [0.0, -1.976533, 22.169873]], "positions": [[0.69942, 6.274745, 17.157195], [2.108737, 0.256046, 17.517912], [0.69961, 2.68186, 18.460805], [2.114943, 4.949701, 19.102742], [0.707279, -1.11143, 19.658667], [2.114687, 1.202115, 20.275647], [0.708531, 3.547668, 21.129318], [2.11537, 5.900987, 21.735358], [0.703765, 1.75631, 0.113763], [2.106393, 4.04396, 0.819468], [1.074078, 6.837937, 2.874439], [2.147696, 9.159861, 2.163467], [0.691237, 2.167631, 4.05188], [2.146023, 4.454005, 3.464042], [0.707094, 5.920645, 5.422991], [2.132602, -0.152123, 4.841841], [0.696078, 2.103617, 15.898261], [2.111316, 4.511145, 15.461135], [0.696487, -1.55862, 14.608562], [2.107962, 0.728534, 14.000892], [0.695448, 3.127159, 13.348476], [2.110111, 5.44781, 12.716938], [0.697333, -0.660245, 11.985276], [2.107615, 1.690182, 11.378322], [0.695804, 4.049606, 10.713238], [2.111187, 6.386792, 10.051164], [0.693977, 0.285753, 9.372093], [2.106222, 2.638912, 8.74201], [0.693825, 4.983165, 8.066005], [2.108003, 7.333677, 7.427249], [0.691576, 1.232696, 6.731089], [2.104643, 3.571118, 6.099071], [3.521074, 6.289181, 17.175712], [4.93341, 0.256046, 17.517912], [3.521074, 2.674512, 18.454752], [4.927204, 4.949701, 19.102742], [3.521074, -1.133897, 19.7098], [4.92746, 1.202115, 20.275647], [3.521074, 3.558196, 21.153517], [4.926778, 5.900987, 21.735358], [3.521074, 1.817763, 0.099882], [4.935754, 4.04396, 0.819468], [3.521074, 6.477436, 1.669778], [4.894452, 9.159861, 2.163467], [3.521074, 2.140085, 4.087653], [4.896124, 4.454005, 3.464042], [3.521074, 5.956472, 5.366295], [4.909546, -0.152123, 4.841841], [3.521074, 2.109535, 15.890252], [4.930832, 4.511145, 15.461135], [3.521074, -1.559726, 14.616951], [4.934185, 0.728534, 14.000892], [3.521074, 3.127437, 13.340779], [4.932037, 5.44781, 12.716938], [3.521074, -0.669069, 11.992803], [4.934532, 1.690182, 11.378322], [3.521074, 4.050724, 10.705685], [4.930961, 6.386792, 10.051164], [3.521074, 0.283382, 9.390968], [4.935925, 2.638912, 8.74201], [3.521074, 4.995481, 8.046644], [4.934144, 7.333677, 7.427249], [3.521074, 1.246898, 6.780712], [4.937505, 3.571118, 6.099071], [6.342727, 6.274745, 17.157195], [7.756502, 0.246048, 17.518835], [6.342537, 2.68186, 18.460805], [7.756502, 4.941918, 19.091553], [6.334869, -1.11143, 19.658667], [7.756502, 1.204881, 20.291697], [6.333616, 3.547668, 21.129318], [7.756502, 5.954858, 21.623606], [6.338382, 1.75631, 0.113763], [7.756502, 3.975762, 0.826382], [5.968069, 6.837937, 2.874439], [7.756502, 9.069446, 2.169028], [6.350911, 2.167631, 4.05188], [7.756502, 4.508862, 3.472667], [6.335054, 5.920645, 5.422991], [7.756502, -0.227897, 4.768882], [6.346069, 2.103617, 15.898261], [7.756502, 4.502003, 15.467063], [6.345661, -1.55862, 14.608562], [7.756502, 0.731777, 13.998791], [6.3467, 3.127159, 13.348476], [7.756502, 5.447942, 12.717276], [6.344814, -0.660245, 11.985276], [7.756502, 1.692406, 11.378456], [6.346344, 4.049606, 10.713238], [7.756502, 6.389676, 10.050948], [6.34817, 0.285753, 9.372093], [7.756502, 2.633358, 8.739882], [6.348322, 4.983165, 8.066005], [7.756502, 7.331748, 7.407592], [6.350572, 1.232696, 6.731089], [7.756502, 3.566947, 6.08747], [7.756502, 6.428516, 1.382842]]}}, {"cell": "Σ9(221) tilt boundary with one P", "site": "in place of one Al, with the grains slid, 8 neighbours at 2.56–2.84 Å and the next at 3.33", "energy_from_the_grain_eV": -0.556, "k_mesh": [6, 6, 2], "energy_eV": -52092.64031229694, "stress_GPa": [[0.7533, -0.0, -0.0], [-0.0, 0.4046, 0.0372], [-0.0, 0.0372, 0.446]], "total_site_moment_bohr_magnetons": 0.0, "start_made_by": "relaxation in the learned potential PET-OMat", "start_angstrom": {"symbols": ["Al", "Al", "Al", "Al", "Al", "Al", "Al", "Al", "Al", "Al", "Al", "Al", "Al", "Al", "Al", "Al", "Al", "Al", "Al", "Al", "Al", "Al", "Al", "Al", "Al", "Al", "Al", "Al", "Al", "Al", "Al", "Al", "Al", "Al", "Al", "Al", "Al", "Al", "Al", "Al", "Al", "Al", "Al", "Al", "Al", "Al", "Al", "Al", "Al", "Al", "Al", "Al", "Al", "Al", "Al", "Al", "Al", "Al", "Al", "Al", "Al", "Al", "Al", "Al", "Al", "Al", "Al", "Al", "Al", "Al", "Al", "Al", "Al", "Al", "Al", "Al", "Al", "P", "Al", "Al", "Al", "Al", "Al", "Al", "Al", "Al", "Al", "Al", "Al", "Al", "Al", "Al", "Al", "Al", "Al", "Al"], "cell": [[8.470856, 0.0, 0.0], [0.0, 8.470856, 0.0], [0.0, -1.976533, 22.169873]], "positions": [[0.699037, 6.660226, 17.423687], [2.110186, 0.477508, 16.75102], [0.702991, 1.842231, 18.713654], [2.111642, 4.273664, 18.359573], [0.698136, -2.373353, 20.019498], [2.105289, 0.074543, 20.435985], [0.694127, 2.485208, 21.30978], [2.111265, 4.751064, 21.966955], [0.69661, 0.625211, 0.422029], [2.098156, 2.984541, 1.02142], [0.686683, 5.325973, 1.877486], [2.116064, 7.653031, 2.422794], [0.707324, 1.606069, 3.001131], [2.091915, 3.918734, 3.696634], [0.702015, 6.349121, 4.78621], [2.115372, 0.266584, 4.959908], [0.697314, 2.901858, 16.151501], [2.109643, 5.218597, 15.50635], [0.697487, -0.911337, 14.753742], [2.109525, 1.462662, 14.152292], [0.696718, 3.806694, 13.486748], [2.109057, 6.13439, 12.809587], [0.697096, 0.060705, 12.13653], [2.109436, 2.398285, 11.47867], [0.696219, 4.73552, 10.790209], [2.102186, 7.095249, 10.185104], [0.695654, 0.990587, 9.450778], [2.106871, 3.310545, 8.816564], [0.669536, 5.695459, 8.122523], [2.107496, 7.987243, 7.525959], [0.700444, 1.928928, 6.729879], [2.103824, 4.334601, 6.254885], [3.521543, 6.660909, 17.424508], [4.9329, 0.477508, 16.75102], [3.521543, 1.835609, 18.721023], [4.931444, 4.273664, 18.359573], [3.521543, -2.35868, 20.026615], [4.937797, 0.074543, 20.435985], [3.521543, 2.472147, 21.313941], [4.931821, 4.751064, 21.966955], [3.521543, 0.656125, 0.429177], [4.94493, 2.984541, 1.02142], [3.521543, 5.338921, 1.839144], [4.927022, 7.653031, 2.422794], [3.521543, 1.644752, 3.021823], [4.951171, 3.918734, 3.696634], [3.521543, 6.284642, 4.723777], [4.927714, 0.266584, 4.959908], [3.521543, 2.901921, 16.15245], [4.933443, 5.218597, 15.50635], [3.521543, -0.91185, 14.753541], [4.933561, 1.462662, 14.152292], [3.521543, 3.806607, 13.491298], [4.93403, 6.13439, 12.809587], [3.521543, 0.056916, 12.136217], [4.93365, 2.398285, 11.47867], [3.521543, 4.734877, 10.801794], [4.940901, 7.095249, 10.185104], [3.521543, 0.98745, 9.454249], [4.936215, 3.310545, 8.816564], [3.521543, 5.710854, 8.176538], [4.93559, 7.987243, 7.525959], [3.521543, 1.915756, 6.735821], [4.939262, 4.334601, 6.254885], [6.344049, 6.660226, 17.423687], [7.756971, 0.476826, 16.754346], [6.340095, 1.842231, 18.713654], [7.756971, 4.27054, 18.360607], [6.34495, -2.373353, 20.019498], [7.756971, 0.058156, 20.362879], [6.348959, 2.485208, 21.30978], [7.756971, 4.748777, 21.983804], [6.346476, 0.625211, 0.422029], [7.756971, 2.931829, 0.93782], [6.356404, 5.325973, 1.877486], [7.756971, 7.636604, 2.459143], [6.335762, 1.606069, 3.001131], [7.756971, 3.704554, 3.447234], [6.341071, 6.349121, 4.78621], [7.756971, 0.291044, 4.967273], [6.345773, 2.901858, 16.151501], [7.756971, 5.217764, 15.508872], [6.3456, -0.911337, 14.753742], [7.756971, 1.463505, 14.150318], [6.346368, 3.806694, 13.486748], [7.756971, 6.134136, 12.814269], [6.345991, 0.060705, 12.13653], [7.756971, 2.404665, 11.461853], [6.346867, 4.73552, 10.790209], [7.756971, 7.097575, 10.192988], [6.347432, 0.990587, 9.450778], [7.756971, 3.328052, 8.769213], [6.37355, 5.695459, 8.122523], [7.756971, 7.99838, 7.524619], [6.342643, 1.928928, 6.729879], [7.756971, 4.261986, 5.969539]]}, "relaxed_by_dft_angstrom": {"symbols": ["Al", "Al", "Al", "Al", "Al", "Al", "Al", "Al", "Al", "Al", "Al", "Al", "Al", "Al", "Al", "Al", "Al", "Al", "Al", "Al", "Al", "Al", "Al", "Al", "Al", "Al", "Al", "Al", "Al", "Al", "Al", "Al", "Al", "Al", "Al", "Al", "Al", "Al", "Al", "Al", "Al", "Al", "Al", "Al", "Al", "Al", "Al", "Al", "Al", "Al", "Al", "Al", "Al", "Al", "Al", "Al", "Al", "Al", "Al", "Al", "Al", "Al", "Al", "Al", "Al", "Al", "Al", "Al", "Al", "Al", "Al", "Al", "Al", "Al", "Al", "Al", "Al", "P", "Al", "Al", "Al", "Al", "Al", "Al", "Al", "Al", "Al", "Al", "Al", "Al", "Al", "Al", "Al", "Al", "Al", "Al"], "cell": [[8.470856, 0.0, 0.0], [0.0, 8.470856, 0.0], [0.0, -1.976533, 22.169873]], "positions": [[0.69768, 6.661627, 17.414084], [2.110073, 0.492673, 16.798876], [0.703169, 1.85928, 18.733701], [2.111826, 4.281293, 18.288946], [0.700096, -2.393847, 20.011383], [2.10741, 0.043016, 20.443816], [0.690566, 2.500436, 21.323124], [2.105259, 4.762436, 21.987028], [0.697695, 0.632441, 0.427322], [2.108545, 2.989571, 0.992863], [0.68486, 5.348829, 1.883445], [2.108756, 7.665204, 2.456298], [0.710354, 1.598769, 3.02099], [2.108421, 3.914003, 3.670083], [0.708504, 6.382232, 4.770125], [2.116762, 0.310634, 4.970379], [0.698651, 2.887869, 16.155107], [2.108539, 5.203497, 15.499739], [0.696933, -0.904532, 14.766512], [2.109717, 1.450624, 14.15811], [0.696904, 3.801271, 13.472154], [2.107621, 6.142477, 12.812912], [0.697217, 0.045438, 12.132677], [2.11083, 2.384389, 11.475734], [0.695348, 4.742926, 10.793202], [2.103653, 7.087454, 10.164237], [0.696773, 0.973338, 9.447212], [2.108656, 3.315178, 8.832001], [0.673334, 5.679625, 8.109065], [2.106993, 7.962306, 7.504906], [0.702581, 1.939718, 6.764332], [2.108174, 4.320603, 6.24139], [3.521543, 6.663184, 17.413302], [4.933013, 0.492673, 16.798876], [3.521543, 1.854902, 18.740359], [4.93126, 4.281293, 18.288946], [3.521543, -2.391772, 20.015344], [4.935676, 0.043016, 20.443816], [3.521543, 2.497929, 21.319169], [4.937828, 4.762436, 21.987028], [3.521543, 0.646506, 0.429741], [4.934541, 2.989571, 0.992863], [3.521543, 5.366665, 1.845425], [4.93433, 7.665204, 2.456298], [3.521543, 1.622887, 3.023708], [4.934665, 3.914003, 3.670083], [3.521543, 6.316074, 4.695067], [4.926324, 0.310634, 4.970379], [3.521543, 2.887102, 16.154007], [4.934547, 5.203497, 15.499739], [3.521543, -0.908386, 14.765892], [4.933369, 1.450624, 14.15811], [3.521543, 3.79957, 13.479001], [4.935465, 6.142477, 12.812912], [3.521543, 0.039629, 12.132283], [4.932256, 2.384389, 11.475734], [3.521543, 4.745389, 10.804321], [4.939433, 7.087454, 10.164237], [3.521543, 0.968491, 9.454484], [4.93443, 3.315178, 8.832001], [3.521543, 5.694752, 8.154823], [4.936093, 7.962306, 7.504906], [3.521543, 1.922734, 6.779835], [4.934912, 4.320603, 6.24139], [6.345406, 6.661627, 17.414084], [7.756971, 0.491981, 16.798463], [6.339917, 1.85928, 18.733701], [7.756971, 4.280453, 18.283527], [6.34299, -2.393847, 20.011383], [7.756971, 0.030122, 20.387794], [6.35252, 2.500436, 21.323124], [7.756971, 4.759563, 21.989716], [6.345392, 0.632441, 0.427322], [7.756971, 2.945952, 0.928274], [6.358226, 5.348829, 1.883445], [7.756971, 7.653007, 2.477059], [6.332732, 1.598769, 3.02099], [7.756971, 3.678483, 3.443139], [6.334582, 6.382232, 4.770125], [7.756971, 0.324702, 4.979251], [6.344435, 2.887869, 16.155107], [7.756971, 5.201116, 15.501134], [6.346154, -0.904532, 14.766512], [7.756971, 1.453362, 14.156692], [6.346182, 3.801271, 13.472154], [7.756971, 6.142346, 12.813182], [6.345869, 0.045438, 12.132677], [7.756971, 2.386805, 11.460535], [6.347738, 4.742926, 10.793202], [7.756971, 7.088018, 10.170074], [6.346313, 0.973338, 9.447212], [7.756971, 3.330614, 8.786181], [6.369752, 5.679625, 8.109065], [7.756971, 7.980129, 7.50449], [6.340505, 1.939718, 6.764332], [7.756971, 4.26817, 5.97509]]}}, {"cell": "clean Σ5(100) twist boundary", "dft_version": "0.2.0", "k_mesh": [6, 6, 3], "energy_eV": -54036.166328164334, "stress_GPa": [[-0.0822, -0.0, -0.0], [-0.0, -0.0822, -0.0], [-0.0, -0.0, 0.0607]], "total_site_moment_bohr_magnetons": 0.0, "start_made_by": "relaxation in the learned potential PET-OMat", "start_angstrom": {"symbols": ["Al", "Al", "Al", "Al", "Al", "Al", "Al", "Al", "Al", "Al", "Al", "Al", "Al", "Al", "Al", "Al", "Al", "Al", "Al", "Al", "Al", "Al", "Al", "Al", "Al", "Al", "Al", "Al", "Al", "Al", "Al", "Al", "Al", "Al", "Al", "Al", "Al", "Al", "Al", "Al", "Al", "Al", "Al", "Al", "Al", "Al", "Al", "Al", "Al", "Al", "Al", "Al", "Al", "Al", "Al", "Al", "Al", "Al", "Al", "Al", "Al", "Al", "Al", "Al", "Al", "Al", "Al", "Al", "Al", "Al", "Al", "Al", "Al", "Al", "Al", "Al", "Al", "Al", "Al", "Al", "Al", "Al", "Al", "Al", "Al", "Al", "Al", "Al", "Al", "Al", "Al", "Al", "Al", "Al", "Al", "Al", "Al", "Al", "Al", "Al"], "cell": [[8.470856, -2.823619, 0.0], [2.823619, 8.470856, 0.0], [0.0, 0.0, 20.58118]], "positions": [[8.517348, 2.844556, 16.66995], [2.781932, 2.82742, 16.66995], [2.834589, 5.615518, 16.66995], [8.473259, -2.81125, 16.311256], [8.464691, 0.056458, 16.66995], [9.920621, 4.264508, 18.564726], [4.254542, 4.212245, 18.564726], [7.044739, 1.459731, 18.564726], [1.37866, 1.407468, 18.564726], [9.885069, 1.424179, 18.669781], [8.473259, -2.81125, 0.010575], [8.441166, 0.01329, 0.010575], [8.47418, 2.868081, 0.010575], [2.8251, 2.803895, 0.010575], [2.858114, 5.658686, 0.010575], [1.37866, 1.407468, 2.037605], [9.885069, 1.424179, 1.93255], [9.920621, 4.264508, 2.037605], [4.254542, 4.212245, 2.037605], [7.044739, 1.459731, 2.037605], [2.781932, 2.82742, 3.932381], [2.834589, 5.615518, 3.932381], [5.64964, 2.835988, 4.291075], [8.464691, 0.056458, 3.932381], [8.517348, 2.844556, 3.932381], [3.141691, 6.536823, 14.222971], [8.15759, -0.864847, 14.222971], [7.596043, 3.151658, 14.222971], [9.885069, 1.424179, 14.581665], [3.703238, 2.520319, 14.222971], [7.943236, 1.160232, 12.328196], [1.678159, 2.305965, 12.328196], [9.621122, 3.366012, 12.328196], [3.356045, 4.511744, 12.328196], [5.64964, 2.835988, 12.22314], [9.885069, 1.424179, 10.301166], [3.654588, 2.527399, 10.301166], [3.13461, 6.488174, 10.301166], [8.16467, -0.816198, 10.301166], [7.644692, 3.144577, 10.301166], [3.356045, 4.511744, 8.274135], [8.473259, -2.81125, 8.379191], [7.943236, 1.160232, 8.274135], [1.678159, 2.305965, 8.274135], [9.621122, 3.366012, 8.274135], [8.15759, -0.864847, 6.37936], [7.596043, 3.151658, 6.37936], [9.885069, 1.424179, 6.020666], [3.703238, 2.520319, 6.37936], [3.141691, 6.536823, 6.37936], [2.870111, 0.020937, 16.66995], [8.42917, 5.651039, 16.66995], [5.658208, -0.03172, 16.66995], [5.64964, 2.835988, 16.311256], [5.641073, 5.703696, 16.66995], [4.273384, 1.44089, 18.564726], [7.078161, -1.434993, 18.564726], [4.22112, 7.106969, 18.564726], [7.025897, 4.231086, 18.564726], [4.237831, -1.39944, 18.669781], [5.64964, 2.835988, 0.010575], [5.617548, 5.660528, 0.010575], [2.826943, 0.044462, 0.010575], [8.472338, 5.627514, 0.010575], [5.681733, 0.011448, 0.010575], [7.025897, 4.231086, 2.037605], [4.237831, -1.39944, 1.93255], [4.273384, 1.44089, 2.037605], [7.078161, -1.434993, 2.037605], [4.22112, 7.106969, 2.037605], [8.42917, 5.651039, 3.932381], [5.658208, -0.03172, 3.932381], [0.002403, 0.012369, 4.291075], [5.641073, 5.703696, 3.932381], [2.870111, 0.020937, 3.932381], [5.96531, 0.889586, 14.222971], [5.333971, 4.782391, 14.222971], [1.948805, 0.328039, 14.222971], [4.237831, -1.39944, 14.581665], [9.350475, 5.343937, 14.222971], [5.119617, 6.80747, 12.328196], [7.325396, 5.129583, 12.328196], [3.973885, 0.542393, 12.328196], [6.179664, -1.135494, 12.328196], [0.002403, 0.012369, 12.22314], [4.237831, -1.39944, 10.301166], [9.301826, 5.351018, 10.301166], [5.958229, 0.840936, 10.301166], [5.341052, 4.83104, 10.301166], [1.997455, 0.320958, 10.301166], [6.179664, -1.135494, 8.274135], [5.64964, 2.835988, 8.379191], [5.119617, 6.80747, 8.274135], [7.325396, 5.129583, 8.274135], [3.973885, 0.542393, 8.274135], [5.333971, 4.782391, 6.37936], [1.948805, 0.328039, 6.37936], [4.237831, -1.39944, 6.020666], [9.350475, 5.343937, 6.37936], [5.96531, 0.889586, 6.37936]]}, "relaxed_by_dft_angstrom": {"symbols": ["Al", "Al", "Al", "Al", "Al", "Al", "Al", "Al", "Al", "Al", "Al", "Al", "Al", "Al", "Al", "Al", "Al", "Al", "Al", "Al", "Al", "Al", "Al", "Al", "Al", "Al", "Al", "Al", "Al", "Al", "Al", "Al", "Al", "Al", "Al", "Al", "Al", "Al", "Al", "Al", "Al", "Al", "Al", "Al", "Al", "Al", "Al", "Al", "Al", "Al", "Al", "Al", "Al", "Al", "Al", "Al", "Al", "Al", "Al", "Al", "Al", "Al", "Al", "Al", "Al", "Al", "Al", "Al", "Al", "Al", "Al", "Al", "Al", "Al", "Al", "Al", "Al", "Al", "Al", "Al", "Al", "Al", "Al", "Al", "Al", "Al", "Al", "Al", "Al", "Al", "Al", "Al", "Al", "Al", "Al", "Al", "Al", "Al", "Al", "Al"], "cell": [[8.470856, -2.823619, 0.0], [2.823619, 8.470856, 0.0], [0.0, 0.0, 20.58118]], "positions": [[8.516892, 2.835387, 16.662314], [2.782389, 2.836589, 16.662314], [2.825421, 5.615974, 16.662314], [8.473259, -2.811249, 16.359196], [8.47386, 0.056002, 16.662314], [9.909725, 4.260943, 18.573908], [4.250977, 4.223141, 18.573908], [7.048304, 1.448835, 18.573908], [1.389556, 1.411033, 18.573908], [9.885068, 1.424179, 18.658242], [8.473259, -2.811249, 0.010576], [8.453695, 0.012795, 0.010576], [8.473685, 2.855552, 0.010576], [2.825596, 2.816424, 0.010576], [2.845586, 5.659181, 0.010576], [1.389556, 1.411033, 2.028423], [9.885068, 1.424179, 1.944089], [9.909725, 4.260943, 2.028423], [4.250977, 4.223141, 2.028423], [7.048304, 1.448835, 2.028423], [2.782389, 2.836589, 3.940017], [2.825421, 5.615974, 3.940017], [5.64964, 2.835988, 4.243135], [8.47386, 0.056002, 3.940017], [8.516892, 2.835387, 3.940017], [3.134082, 6.541959, 14.230607], [8.165199, -0.869983, 14.230607], [7.590907, 3.144048, 14.230607], [9.885068, 1.424179, 14.533725], [3.708374, 2.527928, 14.230607], [7.933846, 1.153654, 12.319013], [1.684737, 2.296575, 12.319013], [9.614544, 3.375401, 12.319013], [3.365435, 4.518322, 12.319013], [5.64964, 2.835988, 12.234679], [9.885068, 1.424179, 10.301166], [3.66171, 2.53772, 10.301166], [3.12429, 6.495295, 10.301166], [8.174991, -0.823319, 10.301166], [7.637571, 3.134256, 10.301166], [3.365435, 4.518322, 8.283318], [8.473259, -2.811249, 8.367652], [7.933846, 1.153654, 8.283318], [1.684737, 2.296575, 8.283318], [9.614544, 3.375401, 8.283318], [8.165199, -0.869983, 6.371724], [7.590907, 3.144048, 6.371724], [9.885068, 1.424179, 6.068606], [3.708374, 2.527928, 6.371724], [3.134082, 6.541959, 6.371724], [2.869654, 0.011768, 16.662314], [8.429627, 5.660208, 16.662314], [5.649039, -0.031263, 16.662314], [5.64964, 2.835988, 16.359196], [5.650242, 5.703239, 16.662314], [4.262487, 1.437325, 18.573908], [7.074596, -1.424096, 18.573908], [4.224685, 7.096072, 18.573908], [7.036793, 4.234651, 18.573908], [4.237831, -1.39944, 18.658242], [5.64964, 2.835988, 0.010576], [5.630077, 5.660033, 0.010576], [2.826447, 0.031933, 0.010576], [8.472833, 5.640043, 0.010576], [5.669204, 0.011943, 0.010576], [7.036793, 4.234651, 2.028423], [4.237831, -1.39944, 1.944089], [4.262487, 1.437325, 2.028423], [7.074596, -1.424096, 2.028423], [4.224685, 7.096072, 2.028423], [8.429627, 5.660208, 3.940017], [5.649039, -0.031263, 3.940017], [0.002403, 0.01237, 4.243135], [5.650242, 5.703239, 3.940017], [2.869654, 0.011768, 3.940017], [5.957701, 0.894722, 14.230607], [5.34158, 4.777254, 14.230607], [1.943669, 0.32043, 14.230607], [4.237831, -1.39944, 14.533725], [9.355611, 5.351546, 14.230607], [5.110227, 6.800892, 12.319013], [7.331974, 5.120194, 12.319013], [3.967307, 0.551783, 12.319013], [6.189053, -1.128916, 12.319013], [0.002403, 0.01237, 12.234679], [4.237831, -1.39944, 10.301166], [9.308947, 5.361338, 10.301166], [5.947909, 0.848057, 10.301166], [5.351372, 4.823919, 10.301166], [1.990334, 0.310638, 10.301166], [6.189053, -1.128916, 8.283318], [5.64964, 2.835988, 8.367652], [5.110227, 6.800892, 8.283318], [7.331974, 5.120194, 8.283318], [3.967307, 0.551783, 8.283318], [5.34158, 4.777254, 6.371724], [1.943669, 0.32043, 6.371724], [4.237831, -1.39944, 6.068606], [9.355611, 5.351546, 6.371724], [5.957701, 0.894722, 6.371724]]}}, {"cell": "Σ5(100) twist boundary with one P", "site": "in place of one Al, 0.2 Å from site 1, with like sites only 2.62 Å apart, 10 neighbours at 2.50–3.19 Å and the next at 3.76", "energy_from_the_grain_eV": -0.526, "k_mesh": [6, 6, 3], "energy_eV": -54254.83791821899, "stress_GPa": [[0.1057, -0.0013, -0.1909], [-0.0013, 0.1495, 0.0944], [-0.1909, 0.0944, 0.1504]], "total_site_moment_bohr_magnetons": 0.0, "start_made_by": "relaxation in the learned potential PET-OMat", "start_angstrom": {"symbols": ["Al", "Al", "Al", "Al", "Al", "Al", "Al", "Al", "Al", "Al", "Al", "Al", "Al", "Al", "Al", "Al", "Al", "Al", "Al", "Al", "Al", "Al", "Al", "Al", "Al", "Al", "Al", "Al", "Al", "Al", "Al", "Al", "Al", "Al", "Al", "Al", "Al", "Al", "Al", "Al", "Al", "Al", "Al", "Al", "Al", "Al", "P", "Al", "Al", "Al", "Al", "Al", "Al", "Al", "Al", "Al", "Al", "Al", "Al", "Al", "Al", "Al", "Al", "Al", "Al", "Al", "Al", "Al", "Al", "Al", "Al", "Al", "Al", "Al", "Al", "Al", "Al", "Al", "Al", "Al", "Al", "Al", "Al", "Al", "Al", "Al", "Al", "Al", "Al", "Al", "Al", "Al", "Al", "Al", "Al", "Al", "Al", "Al", "Al", "Al"], "cell": [[8.470856, -2.823619, 0.0], [2.823619, 8.470856, 0.0], [0.0, 0.0, 20.58118]], "positions": [[8.488764, 2.857214, 16.670619], [2.755336, 2.857796, 16.664356], [2.783211, 5.638635, 16.677473], [8.462442, -2.793835, 16.363405], [8.432822, 0.078471, 16.655336], [9.868314, 4.288671, 18.584567], [4.211133, 4.249402, 18.581189], [7.009423, 1.4757, 18.581668], [1.349322, 1.439214, 18.577216], [9.839443, 1.445932, 18.664529], [8.427067, -2.785097, 0.020819], [8.407821, 0.039577, 0.017179], [8.42069, 2.885064, 0.026039], [2.775791, 2.84843, 0.024204], [2.792115, 5.68822, 0.015013], [1.342374, 1.442261, 2.043007], [9.818705, 1.45449, 1.96247], [9.840683, 4.291751, 2.037046], [4.186094, 4.267182, 2.034692], [7.005525, 1.487069, 2.051076], [2.725044, 2.854474, 3.954108], [2.7148, 5.650969, 3.932791], [5.549765, 2.875243, 4.146118], [8.419088, 0.100631, 3.974265], [8.418341, 2.891773, 4.053645], [3.167222, 6.524282, 14.242068], [8.198151, -0.881832, 14.226152], [7.612814, 3.132291, 14.222584], [9.895039, 1.42833, 14.531894], [3.730493, 2.517831, 14.244246], [7.967487, 1.141361, 12.31258], [1.719984, 2.285489, 12.317327], [9.647749, 3.362818, 12.316631], [3.40273, 4.50026, 12.320645], [5.6862, 2.812205, 12.23042], [9.937429, 1.410405, 10.296586], [3.700468, 2.515079, 10.291104], [3.171985, 6.479639, 10.314783], [8.224774, -0.855346, 10.308988], [7.681819, 3.111326, 10.283145], [3.415595, 4.499952, 8.266109], [8.505593, -2.835053, 8.357606], [7.968697, 1.113386, 8.331429], [1.743612, 2.2857, 8.275667], [9.678269, 3.369531, 8.294864], [8.217018, -0.897046, 6.388259], [7.86435, 2.993053, 6.449627], [9.932298, 1.395491, 6.096995], [3.803967, 2.493252, 6.345967], [3.215908, 6.498431, 6.348087], [2.842482, 0.033364, 16.670546], [8.402556, 5.681079, 16.661869], [5.607907, -0.008224, 16.679656], [5.639655, 2.853572, 16.363959], [5.608964, 5.72416, 16.654204], [4.222429, 1.466209, 18.586472], [7.035856, -1.398349, 18.580359], [4.185226, 7.121461, 18.578501], [6.997575, 4.262576, 18.577249], [4.195066, -1.378908, 18.663202], [5.607207, 2.868014, 0.021127], [5.582955, 5.68481, 0.020296], [2.773887, 0.057212, 0.013001], [8.423143, 5.670795, 0.018808], [5.621489, 0.040929, 0.02175], [6.984201, 4.270423, 2.064252], [4.175974, -1.37867, 1.952957], [4.205992, 1.463409, 2.022733], [7.031708, -1.382949, 2.035236], [4.1677, 7.123154, 2.037609], [8.395745, 5.721921, 3.933745], [5.594869, 0.010585, 3.94351], [-0.006999, 0.03774, 4.239619], [5.568303, 5.726746, 3.989741], [2.836893, 0.023036, 3.947538], [5.991768, 0.880494, 14.2438], [5.379363, 4.764194, 14.221944], [1.963249, 0.310179, 14.223791], [4.250309, -1.395022, 14.533709], [9.376141, 5.338552, 14.241116], [5.149771, 6.789549, 12.319361], [7.371549, 5.102948, 12.308999], [4.000428, 0.543715, 12.323307], [6.22195, -1.143916, 12.323117], [0.035608, -0.008646, 12.240322], [4.275622, -1.421731, 10.297027], [9.351631, 5.352174, 10.295399], [5.978452, 0.809812, 10.308383], [5.387447, 4.800837, 10.311382], [2.036979, 0.29061, 10.287284], [6.228903, -1.142733, 8.253951], [5.68967, 2.808427, 8.384493], [5.144397, 6.765634, 8.290669], [7.381634, 5.081454, 8.294417], [4.034578, 0.521046, 8.256752], [5.480244, 4.689085, 6.386752], [1.982984, 0.292709, 6.393536], [4.284119, -1.41528, 6.096447], [9.379386, 5.295595, 6.333706], [6.119527, 0.986696, 6.310673]]}, "relaxed_by_dft_angstrom": {"symbols": ["Al", "Al", "Al", "Al", "Al", "Al", "Al", "Al", "Al", "Al", "Al", "Al", "Al", "Al", "Al", "Al", "Al", "Al", "Al", "Al", "Al", "Al", "Al", "Al", "Al", "Al", "Al", "Al", "Al", "Al", "Al", "Al", "Al", "Al", "Al", "Al", "Al", "Al", "Al", "Al", "Al", "Al", "Al", "Al", "Al", "Al", "P", "Al", "Al", "Al", "Al", "Al", "Al", "Al", "Al", "Al", "Al", "Al", "Al", "Al", "Al", "Al", "Al", "Al", "Al", "Al", "Al", "Al", "Al", "Al", "Al", "Al", "Al", "Al", "Al", "Al", "Al", "Al", "Al", "Al", "Al", "Al", "Al", "Al", "Al", "Al", "Al", "Al", "Al", "Al", "Al", "Al", "Al", "Al", "Al", "Al", "Al", "Al", "Al", "Al"], "cell": [[8.470856, -2.823619, 0.0], [2.823619, 8.470856, 0.0], [0.0, 0.0, 20.58118]], "positions": [[8.488364, 2.85691, 16.668965], [2.753948, 2.853944, 16.663003], [2.786929, 5.637411, 16.674521], [8.460776, -2.794016, 16.364537], [8.433669, 0.078925, 16.655122], [9.869238, 4.287582, 18.582451], [4.210526, 4.247397, 18.580182], [7.008358, 1.473836, 18.578841], [1.347624, 1.437363, 18.57762], [9.84018, 1.445231, 18.663167], [8.422736, -2.787305, 0.020916], [8.407282, 0.041427, 0.019598], [8.422561, 2.885433, 0.023738], [2.775003, 2.849099, 0.024467], [2.789305, 5.686749, 0.018435], [1.337785, 1.442582, 2.039896], [9.81652, 1.460358, 1.968382], [9.841493, 4.285407, 2.046692], [4.192298, 4.26243, 2.029812], [7.007712, 1.490039, 2.04941], [2.725294, 2.85001, 3.945215], [2.729272, 5.644196, 3.937229], [5.541983, 2.867206, 4.160057], [8.414705, 0.110356, 3.973622], [8.418674, 2.902583, 4.089389], [3.171609, 6.527594, 14.239614], [8.202794, -0.8819, 14.225303], [7.618362, 3.130817, 14.221232], [9.903345, 1.422611, 14.531676], [3.735661, 2.512353, 14.242638], [7.973324, 1.136758, 12.313851], [1.723156, 2.283065, 12.316032], [9.655212, 3.360044, 12.318352], [3.402877, 4.501165, 12.321899], [5.685863, 2.814254, 12.23396], [9.938768, 1.409604, 10.293384], [3.705077, 2.514188, 10.298748], [3.165169, 6.47663, 10.297397], [8.22667, -0.845042, 10.300668], [7.686631, 3.114571, 10.303534], [3.426399, 4.498873, 8.266488], [8.510923, -2.833531, 8.359332], [7.984427, 1.123787, 8.317013], [1.74807, 2.283178, 8.281479], [9.665777, 3.357158, 8.280915], [8.214525, -0.8917, 6.387935], [7.716633, 3.041302, 6.487989], [9.94343, 1.393549, 6.085131], [3.782582, 2.500618, 6.345647], [3.205155, 6.501584, 6.356163], [2.843335, 0.030384, 16.672069], [8.40445, 5.679686, 16.658552], [5.610606, -0.008259, 16.677576], [5.636796, 2.8537, 16.362031], [5.60995, 5.724687, 16.654532], [4.223742, 1.46524, 18.585353], [7.035457, -1.399482, 18.580016], [4.183435, 7.118152, 18.582074], [6.997956, 4.260917, 18.574003], [4.196314, -1.381235, 18.663474], [5.607564, 2.867261, 0.019669], [5.583494, 5.682358, 0.017605], [2.774046, 0.057619, 0.012123], [8.425803, 5.665768, 0.019658], [5.625247, 0.039552, 0.01943], [6.989675, 4.264211, 2.062304], [4.179258, -1.381324, 1.949026], [4.208331, 1.462636, 2.016455], [7.030398, -1.388304, 2.040636], [4.167076, 7.121948, 2.034374], [8.393488, 5.718602, 3.93797], [5.594526, 0.014363, 3.935558], [-0.011693, 0.042507, 4.242899], [5.575223, 5.72982, 3.975746], [2.835626, 0.028905, 3.936707], [5.994821, 0.878519, 14.24018], [5.378462, 4.765455, 14.222263], [1.968814, 0.307515, 14.222943], [4.254747, -1.40183, 14.533909], [9.383736, 5.337317, 14.237824], [5.151042, 6.785704, 12.316844], [7.374522, 5.107038, 12.315216], [4.003566, 0.538795, 12.3231], [6.226379, -1.146152, 12.322191], [0.041494, -0.008786, 12.235141], [4.279818, -1.423945, 10.296473], [9.358065, 5.348807, 10.296917], [5.98777, 0.814396, 10.304171], [5.390559, 4.804584, 10.307277], [2.038243, 0.286509, 10.283861], [6.234978, -1.14487, 8.263074], [5.689943, 2.807904, 8.396891], [5.156204, 6.761674, 8.278159], [7.393616, 5.090779, 8.307079], [4.032984, 0.523938, 8.262171], [5.49185, 4.68957, 6.374059], [1.983912, 0.298391, 6.38616], [4.286209, -1.394475, 6.08108], [9.38035, 5.306238, 6.340654], [6.09339, 0.951077, 6.325746]]}}, {"cell": "Σ5(100) twist boundary with one P", "site": "in place of one Al, 0.6 Å from site 2, 4 neighbours at 2.53 Å and the next at 2.98", "energy_from_the_grain_eV": -0.308, "k_mesh": [6, 6, 3], "energy_eV": -54254.61218008834, "stress_GPa": [[-0.1325, -0.0, 0.0], [-0.0, -0.1325, 0.0], [0.0, 0.0, -0.3533]], "total_site_moment_bohr_magnetons": 0.0, "start_made_by": "relaxation in the learned potential PET-OMat", "start_angstrom": {"symbols": ["Al", "Al", "Al", "Al", "Al", "Al", "Al", "Al", "Al", "Al", "Al", "Al", "Al", "Al", "Al", "Al", "Al", "Al", "Al", "Al", "Al", "Al", "Al", "Al", "Al", "Al", "Al", "Al", "Al", "Al", "Al", "Al", "Al", "Al", "Al", "Al", "Al", "Al", "Al", "Al", "Al", "Al", "Al", "Al", "Al", "Al", "Al", "Al", "Al", "Al", "Al", "Al", "Al", "Al", "Al", "Al", "Al", "Al", "Al", "Al", "Al", "Al", "Al", "Al", "Al", "Al", "Al", "Al", "Al", "Al", "Al", "Al", "P", "Al", "Al", "Al", "Al", "Al", "Al", "Al", "Al", "Al", "Al", "Al", "Al", "Al", "Al", "Al", "Al", "Al", "Al", "Al", "Al", "Al", "Al", "Al", "Al", "Al", "Al", "Al"], "cell": [[8.470856, -2.823619, 0.0], [2.823619, 8.470856, 0.0], [0.0, 0.0, 20.58118]], "positions": [[8.51957, 2.836821, 16.659693], [2.781146, 2.842092, 16.659693], [2.828548, 5.616371, 16.655098], [8.473976, -2.807781, 16.349735], [8.472168, 0.062541, 16.655098], [9.913046, 4.263013, 18.560702], [4.255581, 4.227589, 18.566811], [7.045135, 1.451324, 18.566811], [1.387669, 1.415899, 18.560702], [9.885785, 1.427647, 18.65154], [8.473976, -2.807781, -0.0094], [8.453172, 0.024592, -0.009916], [8.47374, 2.86179, 0.001311], [2.826975, 2.817123, 0.001311], [2.847544, 5.654322, -0.009916], [1.392887, 1.420159, 1.994213], [9.885785, 1.427647, 1.936518], [9.907828, 4.258753, 1.994213], [4.250459, 4.221075, 2.024375], [7.050256, 1.457838, 2.024375], [2.775523, 2.83814, 3.936181], [2.82924, 5.658904, 3.928427], [5.650357, 2.839457, 4.250708], [8.471476, 0.020009, 3.928427], [8.525193, 2.840773, 3.936181], [3.133629, 6.545964, 14.228994], [8.167087, -0.86705, 14.228994], [7.590875, 3.151359, 14.23421], [9.885785, 1.427647, 14.530679], [3.70984, 2.527555, 14.23421], [7.93516, 1.160284, 12.326249], [1.686376, 2.29977, 12.321898], [9.614339, 3.379144, 12.321898], [3.365555, 4.51863, 12.326249], [5.650357, 2.839457, 12.239276], [9.885785, 1.427647, 10.314133], [3.663703, 2.543369, 10.310501], [3.12816, 6.492726, 10.31356], [8.172554, -0.813813, 10.31356], [7.637011, 3.135545, 10.310501], [3.363052, 4.498046, 8.305469], [8.473976, -2.807781, 8.410799], [7.937663, 1.180868, 8.305469], [1.674991, 2.288869, 8.290358], [9.625724, 3.390045, 8.290358], [8.167586, -0.840953, 6.401517], [7.600779, 3.140124, 6.374568], [9.885785, 1.427647, 6.040778], [3.699936, 2.538789, 6.374568], [3.13313, 6.519866, 6.401517], [2.873442, 0.017647, 16.655098], [8.427273, 5.661267, 16.655098], [5.647721, -0.029754, 16.659693], [5.650357, 2.839457, 16.357883], [5.652994, 5.708668, 16.659693], [4.262225, 1.44468, 18.566811], [7.073915, -1.423231, 18.560702], [4.2268, 7.102145, 18.560702], [7.038489, 4.234233, 18.566811], [4.238548, -1.395971, 18.65154], [5.650357, 2.839457, 0.006985], [5.628024, 5.662841, 0.001311], [2.835492, 0.036643, -0.009916], [8.465223, 5.642271, -0.009916], [5.67269, 0.016073, 0.001311], [7.031975, 4.239355, 2.024375], [4.238548, -1.395971, 1.936518], [4.268739, 1.439559, 2.024375], [7.069655, -1.418013, 1.994213], [4.23106, 7.096927, 1.994213], [8.469805, 5.660575, 3.928427], [5.651673, -0.035378, 3.936181], [0.00312, 0.015838, 4.826581], [5.649042, 5.714291, 3.936181], [2.83091, 0.018339, 3.928427], [5.96226, 0.89894, 14.23421], [5.338455, 4.779974, 14.23421], [1.94385, 0.322728, 14.228994], [4.238548, -1.395971, 14.530679], [9.356864, 5.356185, 14.228994], [5.11067, 6.803439, 12.321898], [7.32953, 5.124259, 12.326249], [3.971185, 0.554656, 12.326249], [6.190044, -1.124525, 12.321898], [0.00312, 0.015838, 12.235006], [4.238548, -1.395971, 10.314133], [9.303626, 5.361653, 10.31356], [5.946446, 0.852802, 10.310501], [5.354269, 4.826112, 10.310501], [1.997089, 0.317261, 10.31356], [6.200946, -1.13591, 8.290358], [5.650357, 2.839457, 8.373105], [5.099768, 6.814824, 8.290358], [7.308946, 5.126762, 8.305469], [3.991769, 0.552152, 8.305469], [5.34969, 4.789878, 6.374568], [1.969948, 0.322229, 6.401517], [4.238548, -1.395971, 6.040778], [9.330766, 5.356685, 6.401517], [5.951025, 0.889035, 6.374568]]}, "relaxed_by_dft_angstrom": {"symbols": ["Al", "Al", "Al", "Al", "Al", "Al", "Al", "Al", "Al", "Al", "Al", "Al", "Al", "Al", "Al", "Al", "Al", "Al", "Al", "Al", "Al", "Al", "Al", "Al", "Al", "Al", "Al", "Al", "Al", "Al", "Al", "Al", "Al", "Al", "Al", "Al", "Al", "Al", "Al", "Al", "Al", "Al", "Al", "Al", "Al", "Al", "Al", "Al", "Al", "Al", "Al", "Al", "Al", "Al", "Al", "Al", "Al", "Al", "Al", "Al", "Al", "Al", "Al", "Al", "Al", "Al", "Al", "Al", "Al", "Al", "Al", "Al", "P", "Al", "Al", "Al", "Al", "Al", "Al", "Al", "Al", "Al", "Al", "Al", "Al", "Al", "Al", "Al", "Al", "Al", "Al", "Al", "Al", "Al", "Al", "Al", "Al", "Al", "Al", "Al"], "cell": [[8.470856, -2.823619, 0.0], [2.823619, 8.470856, 0.0], [0.0, 0.0, 20.58118]], "positions": [[8.520807, 2.837134, 16.660757], [2.779908, 2.84178, 16.660757], [2.829425, 5.614468, 16.653321], [8.473976, -2.807781, 16.341759], [8.47129, 0.064446, 16.653321], [9.912614, 4.263417, 18.557201], [4.255989, 4.227146, 18.567176], [7.044726, 1.451768, 18.567176], [1.388101, 1.415497, 18.557201], [9.885785, 1.427647, 18.652025], [8.473976, -2.807781, -0.016491], [8.452953, 0.022343, -0.011591], [8.476617, 2.867198, 0.003314], [2.824098, 2.811716, 0.003314], [2.847762, 5.656571, -0.011591], [1.38639, 1.417386, 1.993363], [9.885785, 1.427647, 1.932879], [9.914325, 4.261528, 1.993363], [4.247389, 4.219655, 2.021457], [7.053326, 1.459259, 2.021457], [2.774428, 2.843449, 3.928465], [2.831269, 5.656689, 3.922395], [5.650357, 2.839457, 4.241576], [8.469446, 0.022225, 3.922395], [8.526287, 2.835464, 3.928465], [3.131662, 6.546141, 14.229124], [8.169053, -0.867228, 14.229124], [7.592509, 3.153129, 14.234677], [9.885785, 1.427647, 14.531505], [3.708206, 2.525784, 14.234677], [7.935443, 1.160194, 12.327915], [1.685916, 2.304014, 12.324364], [9.614799, 3.3749, 12.324364], [3.365271, 4.518719, 12.327915], [5.650357, 2.839457, 12.237251], [9.885785, 1.427647, 10.309211], [3.662804, 2.543678, 10.309667], [3.128963, 6.492085, 10.318469], [8.171752, -0.813171, 10.318469], [7.637911, 3.135236, 10.309667], [3.364345, 4.502754, 8.299768], [8.473976, -2.807781, 8.419829], [7.93637, 1.176159, 8.299768], [1.681989, 2.291794, 8.294137], [9.618726, 3.38712, 8.294137], [8.170942, -0.834224, 6.414358], [7.596557, 3.1456, 6.367546], [9.885785, 1.427647, 6.055063], [3.704158, 2.533313, 6.367546], [3.129772, 6.513137, 6.414358], [2.875347, 0.018524, 16.653321], [8.425368, 5.66039, 16.653321], [5.648035, -0.030993, 16.660757], [5.650357, 2.839457, 16.361475], [5.65268, 5.709906, 16.660757], [4.262669, 1.445089, 18.567176], [7.074317, -1.4228, 18.557201], [4.226398, 7.101713, 18.557201], [7.038046, 4.233825, 18.567176], [4.238548, -1.395971, 18.652025], [5.650357, 2.839457, 0.008512], [5.622616, 5.665717, 0.003314], [2.833243, 0.036861, -0.011591], [8.467472, 5.642052, -0.011591], [5.678098, 0.013197, 0.003314], [7.030555, 4.242425, 2.021457], [4.238548, -1.395971, 1.932879], [4.27016, 1.436489, 2.021457], [7.072429, -1.424511, 1.993363], [4.228286, 7.103424, 1.993363], [8.467589, 5.658545, 3.922395], [5.646365, -0.036473, 3.928465], [0.00312, 0.015838, 4.858645], [5.65435, 5.715386, 3.928465], [2.833125, 0.020368, 3.922395], [5.96403, 0.897305, 14.234677], [5.336685, 4.781608, 14.234677], [1.943673, 0.320762, 14.229124], [4.238548, -1.395971, 14.531505], [9.357042, 5.358152, 14.229124], [5.114914, 6.803899, 12.324364], [7.32962, 5.124543, 12.327915], [3.971095, 0.554371, 12.327915], [6.185801, -1.124985, 12.324364], [0.00312, 0.015838, 12.240197], [4.238548, -1.395971, 10.309211], [9.302985, 5.360851, 10.318469], [5.946136, 0.851903, 10.309667], [5.354579, 4.827011, 10.309667], [1.99773, 0.318062, 10.318469], [6.19802, -1.128911, 8.294137], [5.650357, 2.839457, 8.367194], [5.102695, 6.807825, 8.294137], [7.313655, 5.125469, 8.299768], [3.98706, 0.553444, 8.299768], [5.344214, 4.785656, 6.367546], [1.976677, 0.318872, 6.414358], [4.238548, -1.395971, 6.055063], [9.324038, 5.360042, 6.414358], [5.956501, 0.893257, 6.367546]]}}, {"cell": "Σ5(100) twist boundary with one P", "site": "in place of one Al, 0.7 Å from site 3, with like sites only 2.79 Å apart, 6 neighbours at 2.48–2.67 Å and the next at 3.12", "energy_from_the_grain_eV": -0.086, "k_mesh": [6, 6, 3], "energy_eV": -54254.39657248131, "stress_GPa": [[-0.2219, -0.0151, 0.1736], [-0.0151, -0.1578, -0.0518], [0.1736, -0.0518, -0.1562]], "total_site_moment_bohr_magnetons": 0.0, "start_made_by": "relaxation in the learned potential PET-OMat", "start_angstrom": {"symbols": ["Al", "Al", "Al", "Al", "Al", "Al", "Al", "Al", "Al", "Al", "Al", "Al", "Al", "Al", "Al", "Al", "Al", "Al", "Al", "Al", "Al", "Al", "Al", "Al", "Al", "Al", "Al", "Al", "Al", "Al", "Al", "Al", "Al", "Al", "Al", "Al", "Al", "Al", "Al", "Al", "Al", "Al", "P", "Al", "Al", "Al", "Al", "Al", "Al", "Al", "Al", "Al", "Al", "Al", "Al", "Al", "Al", "Al", "Al", "Al", "Al", "Al", "Al", "Al", "Al", "Al", "Al", "Al", "Al", "Al", "Al", "Al", "Al", "Al", "Al", "Al", "Al", "Al", "Al", "Al", "Al", "Al", "Al", "Al", "Al", "Al", "Al", "Al", "Al", "Al", "Al", "Al", "Al", "Al", "Al", "Al", "Al", "Al", "Al", "Al"], "cell": [[8.470856, -2.823619, 0.0], [2.823619, 8.470856, 0.0], [0.0, 0.0, 20.58118]], "positions": [[8.543935, 2.828628, 16.670996], [2.80766, 2.828296, 16.679321], [2.864245, 5.605523, 16.657898], [8.480575, -2.816322, 16.372268], [8.5138, 0.045048, 16.689129], [9.949186, 4.247765, 18.578373], [4.289362, 4.211737, 18.581538], [7.084749, 1.436012, 18.584012], [1.428876, 1.395074, 18.589984], [9.929824, 1.41672, 18.66758], [8.518501, -2.828406, 0.020164], [8.50572, -0.00404, 0.019467], [8.52178, 2.835858, 0.015021], [2.877796, 2.794964, 0.016601], [2.899009, 5.649384, 0.015023], [1.454739, 1.378678, 2.031375], [9.954157, 1.412193, 1.940167], [9.96696, 4.238773, 2.036642], [4.309014, 4.204969, 2.025119], [7.094656, 1.420118, 2.033593], [2.846455, 2.813694, 3.936084], [2.913631, 5.607502, 3.961013], [5.648508, 2.78657, 4.243514], [8.553452, 0.022827, 3.906115], [8.568401, 2.805756, 3.920613], [3.090962, 6.56216, 14.231881], [8.116626, -0.842103, 14.258072], [7.564035, 3.153583, 14.254813], [9.862143, 1.424405, 14.541719], [3.676412, 2.543885, 14.233618], [7.881863, 1.173899, 12.310513], [1.636528, 2.313419, 12.344866], [9.571467, 3.395669, 12.334723], [3.312486, 4.543093, 12.330985], [5.600355, 2.864744, 12.257831], [9.821772, 1.439521, 10.319544], [3.605336, 2.559473, 10.331585], [3.071242, 6.532134, 10.313222], [8.11043, -0.782979, 10.304857], [7.574113, 3.145853, 10.316416], [3.296906, 4.53924, 8.312484], [8.4211, -2.744652, 8.381689], [8.115333, 1.312701, 7.66533], [1.604927, 2.327449, 8.318293], [9.531834, 3.395746, 8.329567], [8.071569, -0.881405, 6.31016], [7.502125, 3.29401, 6.260187], [9.941901, 1.421895, 5.99448], [3.660966, 2.538354, 6.410157], [3.046922, 6.57176, 6.416492], [2.896643, 0.005575, 16.665859], [8.456029, 5.65165, 16.67882], [5.68787, -0.043266, 16.660548], [5.656362, 2.829588, 16.373699], [5.691786, 5.693982, 16.683639], [4.302312, 1.42185, 18.577263], [7.111193, -1.436185, 18.587159], [4.262662, 7.084521, 18.580005], [7.074635, 4.220723, 18.591118], [4.280854, -1.406553, 18.666889], [5.690876, 2.814915, 0.019211], [5.682434, 5.647468, 0.019896], [2.877637, 0.011482, 0.016403], [8.519653, 5.622176, 0.022535], [5.717353, -0.0055, 0.02198], [7.091522, 4.208168, 2.025381], [4.296486, -1.408229, 1.964628], [4.319933, 1.402233, 2.048819], [7.124761, -1.443933, 2.035366], [4.290858, 7.0771, 2.038925], [8.479501, 5.640688, 3.945262], [5.732575, -0.063362, 4.005933], [0.032242, -0.041943, 4.229538], [5.726044, 5.666559, 3.938961], [2.93059, -0.012152, 3.987429], [5.919174, 0.91875, 14.236323], [5.300083, 4.797486, 14.255418], [1.909577, 0.337814, 14.252233], [4.219819, -1.392362, 14.539309], [9.325688, 5.37105, 14.232135], [5.06781, 6.822667, 12.33865], [7.284848, 5.125365, 12.335507], [3.929378, 0.571358, 12.325946], [6.140232, -1.108321, 12.334318], [-0.034518, 0.053149, 12.245957], [4.175116, -1.390121, 10.322379], [9.259495, 5.382376, 10.33807], [5.897492, 0.879599, 10.296786], [5.284146, 4.859725, 10.324173], [1.944807, 0.323641, 10.319292], [6.124489, -1.131658, 8.322153], [5.598726, 2.879375, 8.39191], [5.053513, 6.829254, 8.289895], [7.270648, 5.116146, 8.307581], [3.935043, 0.577226, 8.311852], [5.231765, 4.810515, 6.369271], [1.897856, 0.356066, 6.385501], [4.211518, -1.430774, 6.11089], [9.310159, 5.361352, 6.405875], [5.926222, 0.924119, 6.433075]]}, "relaxed_by_dft_angstrom": {"symbols": ["Al", "Al", "Al", "Al", "Al", "Al", "Al", "Al", "Al", "Al", "Al", "Al", "Al", "Al", "Al", "Al", "Al", "Al", "Al", "Al", "Al", "Al", "Al", "Al", "Al", "Al", "Al", "Al", "Al", "Al", "Al", "Al", "Al", "Al", "Al", "Al", "Al", "Al", "Al", "Al", "Al", "Al", "P", "Al", "Al", "Al", "Al", "Al", "Al", "Al", "Al", "Al", "Al", "Al", "Al", "Al", "Al", "Al", "Al", "Al", "Al", "Al", "Al", "Al", "Al", "Al", "Al", "Al", "Al", "Al", "Al", "Al", "Al", "Al", "Al", "Al", "Al", "Al", "Al", "Al", "Al", "Al", "Al", "Al", "Al", "Al", "Al", "Al", "Al", "Al", "Al", "Al", "Al", "Al", "Al", "Al", "Al", "Al", "Al", "Al"], "cell": [[8.470856, -2.823619, 0.0], [2.823619, 8.470856, 0.0], [0.0, 0.0, 20.58118]], "positions": [[8.54428, 2.823931, 16.676231], [2.807709, 2.826873, 16.678449], [2.865599, 5.600043, 16.66032], [8.488101, -2.818864, 16.367476], [8.509136, 0.042495, 16.68813], [9.949878, 4.244321, 18.581388], [4.292996, 4.207323, 18.581339], [7.088931, 1.432241, 18.5863], [1.428099, 1.393271, 18.587971], [9.927471, 1.412173, 18.669393], [8.517407, -2.829866, 0.017633], [8.50101, -0.005835, 0.018399], [8.520237, 2.837146, 0.018208], [2.876173, 2.792906, 0.017111], [2.896226, 5.645148, 0.01712], [1.440906, 1.383962, 2.028061], [9.94553, 1.410106, 1.938956], [9.963251, 4.242442, 2.038562], [4.308292, 4.202007, 2.022532], [7.091788, 1.423991, 2.033091], [2.848023, 2.810874, 3.926192], [2.9134, 5.612195, 3.948929], [5.675383, 2.803097, 4.24444], [8.541369, 0.025964, 3.907094], [8.569767, 2.810109, 3.918817], [3.089776, 6.557679, 14.233078], [8.114746, -0.848244, 14.256041], [7.553929, 3.165927, 14.26424], [9.855862, 1.432133, 14.55401], [3.669116, 2.543909, 14.229341], [7.885761, 1.174939, 12.341561], [1.637003, 2.312492, 12.344394], [9.566006, 3.391831, 12.343924], [3.308167, 4.539123, 12.325695], [5.601029, 2.86067, 12.256008], [9.821986, 1.438458, 10.32488], [3.606769, 2.554602, 10.318548], [3.065287, 6.522654, 10.318859], [8.109267, -0.787081, 10.31695], [7.577977, 3.149579, 10.322936], [3.317758, 4.540166, 8.3052], [8.423351, -2.765732, 8.39185], [8.183467, 1.287096, 7.656351], [1.607202, 2.341744, 8.309699], [9.537951, 3.384209, 8.324342], [8.070493, -0.894648, 6.319111], [7.514099, 3.279367, 6.277701], [9.971105, 1.423798, 5.935688], [3.672355, 2.540018, 6.406215], [3.054989, 6.572222, 6.407455], [2.895741, 0.007202, 16.665549], [8.458724, 5.645216, 16.674982], [5.688286, -0.048983, 16.665624], [5.666259, 2.826348, 16.378914], [5.692261, 5.689867, 16.684393], [4.303327, 1.420987, 18.57695], [7.114337, -1.442623, 18.586949], [4.262992, 7.081897, 18.577326], [7.077188, 4.217778, 18.590372], [4.282735, -1.410167, 18.666963], [5.695548, 2.815561, 0.016975], [5.679816, 5.646269, 0.020907], [2.875861, 0.013255, 0.014364], [8.518474, 5.621079, 0.024204], [5.718527, -0.005756, 0.020229], [7.086896, 4.210373, 2.032301], [4.291526, -1.41016, 1.964917], [4.31826, 1.404606, 2.044775], [7.117272, -1.445788, 2.038701], [4.278996, 7.084136, 2.036392], [8.472516, 5.642321, 3.954939], [5.719347, -0.053744, 4.005434], [0.022443, -0.019419, 4.252437], [5.713875, 5.676863, 3.934699], [2.908037, -0.001526, 3.970311], [5.911863, 0.917295, 14.241619], [5.290838, 4.796097, 14.254085], [1.905631, 0.338449, 14.2504], [4.208584, -1.391218, 14.544467], [9.321516, 5.372396, 14.226339], [5.063505, 6.824111, 12.340828], [7.280966, 5.133134, 12.334647], [3.9302, 0.568313, 12.327301], [6.137961, -1.107541, 12.336049], [-0.038586, 0.045831, 12.243714], [4.174588, -1.381818, 10.3246], [9.253671, 5.373526, 10.328044], [5.911334, 0.875829, 10.30246], [5.286483, 4.857495, 10.325596], [1.944669, 0.335289, 10.320262], [6.125307, -1.135846, 8.323268], [5.603051, 2.877079, 8.397811], [5.047908, 6.835161, 8.297042], [7.263187, 5.142014, 8.298597], [3.928687, 0.574184, 8.307795], [5.241526, 4.815547, 6.365379], [1.90298, 0.373631, 6.384559], [4.200034, -1.402669, 6.08757], [9.299067, 5.350768, 6.419887], [5.949613, 0.922915, 6.446714]]}}, {"cell": "Σ5(100) twist boundary with one P", "site": "interstitial, with like sites only 2.58 Å apart, 7 neighbours at 2.35–2.93 Å and the next at 3.28", "energy_from_the_grain_eV": 0.076, "k_mesh": [6, 6, 3], "energy_eV": -54794.60048308559, "stress_GPa": [[-1.2213, -0.0959, 0.2743], [-0.0959, -0.8555, -0.0817], [0.2743, -0.0817, -0.926]], "total_site_moment_bohr_magnetons": 0.0, "start_made_by": "relaxation in the learned potential PET-OMat", "start_angstrom": {"symbols": ["Al", "Al", "Al", "Al", "Al", "Al", "Al", "Al", "Al", "Al", "Al", "Al", "Al", "Al", "Al", "Al", "Al", "Al", "Al", "Al", "Al", "Al", "Al", "Al", "Al", "Al", "Al", "Al", "Al", "Al", "Al", "Al", "Al", "Al", "Al", "Al", "Al", "Al", "Al", "Al", "Al", "Al", "Al", "Al", "Al", "Al", "Al", "Al", "Al", "Al", "Al", "Al", "Al", "Al", "Al", "Al", "Al", "Al", "Al", "Al", "Al", "Al", "Al", "Al", "Al", "Al", "Al", "Al", "Al", "Al", "Al", "Al", "Al", "Al", "Al", "Al", "Al", "Al", "Al", "Al", "Al", "Al", "Al", "Al", "Al", "Al", "Al", "Al", "Al", "Al", "Al", "Al", "Al", "Al", "Al", "Al", "Al", "Al", "Al", "Al", "P"], "cell": [[8.470856, -2.823619, 0.0], [2.823619, 8.470856, 0.0], [0.0, 0.0, 20.58118]], "positions": [[8.576075, 2.828421, 16.626289], [2.83128, 2.82906, 16.654182], [2.904744, 5.595861, 16.618831], [8.489535, -2.835156, 16.349653], [8.553396, 0.039273, 16.655643], [9.989035, 4.236398, 18.540126], [4.314139, 4.204847, 18.555731], [7.126747, 1.429759, 18.537277], [1.476628, 1.372124, 18.533617], [9.971619, 1.42376, 18.62352], [8.554828, -2.850145, -0.025796], [8.603623, -0.04113, -0.08649], [8.602519, 2.839477, -0.014958], [2.908037, 2.815185, 0.005477], [2.943057, 5.635827, -0.005479], [1.472768, 1.377188, 1.970563], [9.996172, 1.467961, 2.010544], [10.062534, 4.251405, 2.035947], [4.402952, 4.172752, 1.966639], [7.119065, 1.300411, 1.694737], [2.627276, 2.754902, 3.996333], [3.256371, 5.412327, 4.043469], [5.257773, 2.937137, 4.345052], [8.457503, 0.067462, 3.906501], [9.405367, 3.465081, 4.591099], [3.0446, 6.566312, 14.201113], [8.06883, -0.845941, 14.24783], [7.522937, 3.159789, 14.238513], [9.846589, 1.417546, 14.507544], [3.639601, 2.538034, 14.207954], [7.841889, 1.172844, 12.324177], [1.588918, 2.313057, 12.331154], [9.520616, 3.392848, 12.311792], [3.276591, 4.540414, 12.314294], [5.560439, 2.870852, 12.241351], [9.783515, 1.436554, 10.324015], [3.550195, 2.563364, 10.316319], [3.021571, 6.531227, 10.314721], [8.069036, -0.795969, 10.319403], [7.531501, 3.153124, 10.315027], [3.259226, 4.564808, 8.322902], [8.359477, -2.774372, 8.36953], [7.812175, 1.161891, 8.299056], [1.543099, 2.284812, 8.326114], [9.495081, 3.395656, 8.340989], [8.002277, -0.877163, 6.317612], [7.446163, 3.150276, 6.415249], [9.79303, 1.309457, 6.24379], [3.585359, 2.575073, 6.459241], [2.999811, 6.59889, 6.415314], [2.926093, -0.007102, 16.614981], [8.477657, 5.639276, 16.653327], [5.726353, -0.059951, 16.61598], [5.663887, 2.806846, 16.352269], [5.721544, 5.66662, 16.656296], [4.324329, 1.419555, 18.525276], [7.15513, -1.455684, 18.531464], [4.299454, 7.064257, 18.550342], [7.115284, 4.199799, 18.56029], [4.292254, -1.429424, 18.597711], [5.726459, 2.826945, -0.047121], [5.737623, 5.634925, -0.013983], [2.896885, 0.016789, -0.030971], [8.564689, 5.620367, -0.035976], [5.708117, -0.04393, -0.128271], [7.25659, 4.170619, 2.032992], [4.333807, -1.378699, 1.872567], [4.312411, 1.426442, 2.011865], [7.177908, -1.401616, 1.938977], [4.347002, 7.029993, 2.01136], [8.581435, 5.874841, 3.88367], [5.699134, 0.071673, 3.92618], [0.107312, -0.008221, 4.159051], [5.912809, 5.661177, 3.881574], [2.922228, -0.03479, 3.931984], [5.864899, 0.918695, 14.203785], [5.244601, 4.796863, 14.24542], [1.874535, 0.337196, 14.233351], [4.196409, -1.414329, 14.504109], [9.291294, 5.364825, 14.208322], [5.025509, 6.821157, 12.327105], [7.240642, 5.134286, 12.328873], [3.874696, 0.569602, 12.309563], [6.09802, -1.108173, 12.318029], [-0.085545, 0.045392, 12.239366], [4.138697, -1.376039, 10.314632], [9.20633, 5.390609, 10.314178], [5.840046, 0.884242, 10.314369], [5.250107, 4.862977, 10.321781], [1.881944, 0.324766, 10.320267], [6.081525, -1.07819, 8.32013], [5.527791, 2.891633, 8.39778], [5.002146, 6.843921, 8.293072], [7.206828, 5.152809, 8.312305], [3.84017, 0.579558, 8.314309], [5.214224, 4.87436, 6.333327], [1.853557, 0.359212, 6.337254], [4.172807, -1.38148, 6.08431], [9.19855, 5.395551, 6.430334], [5.798917, 0.924666, 6.415304], [7.481366, 2.348185, 3.822502]]}, "relaxed_by_dft_angstrom": {"symbols": ["Al", "Al", "Al", "Al", "Al", "Al", "Al", "Al", "Al", "Al", "Al", "Al", "Al", "Al", "Al", "Al", "Al", "Al", "Al", "Al", "Al", "Al", "Al", "Al", "Al", "Al", "Al", "Al", "Al", "Al", "Al", "Al", "Al", "Al", "Al", "Al", "Al", "Al", "Al", "Al", "Al", "Al", "Al", "Al", "Al", "Al", "Al", "Al", "Al", "Al", "Al", "Al", "Al", "Al", "Al", "Al", "Al", "Al", "Al", "Al", "Al", "Al", "Al", "Al", "Al", "Al", "Al", "Al", "Al", "Al", "Al", "Al", "Al", "Al", "Al", "Al", "Al", "Al", "Al", "Al", "Al", "Al", "Al", "Al", "Al", "Al", "Al", "Al", "Al", "Al", "Al", "Al", "Al", "Al", "Al", "Al", "Al", "Al", "Al", "Al", "P"], "cell": [[8.470856, -2.823619, 0.0], [2.823619, 8.470856, 0.0], [0.0, 0.0, 20.58118]], "positions": [[8.578298, 2.829113, 16.629134], [2.838427, 2.832083, 16.655049], [2.908074, 5.593051, 16.618118], [8.504604, -2.83366, 16.345696], [8.544347, 0.032557, 16.649698], [9.989828, 4.232452, 18.544708], [4.329984, 4.205916, 18.550204], [7.124858, 1.424751, 18.530054], [1.471515, 1.380915, 18.53366], [9.96884, 1.415331, 18.621444], [8.556509, -2.847326, -0.030358], [8.571587, -0.022624, -0.071838], [8.578564, 2.833529, -0.018948], [2.90299, 2.79959, -0.012245], [2.949426, 5.632091, -0.019508], [1.451418, 1.369979, 1.971358], [10.01539, 1.453387, 1.969834], [10.057075, 4.258099, 2.009488], [4.391435, 4.165492, 1.960282], [7.114506, 1.319012, 1.755195], [2.61944, 2.737911, 3.978426], [3.27424, 5.36603, 4.056885], [5.25796, 2.94818, 4.353327], [8.439857, 0.064259, 3.893876], [9.443661, 3.519294, 4.545887], [3.048644, 6.567961, 14.200376], [8.070655, -0.847989, 14.238476], [7.521713, 3.16393, 14.240796], [9.83693, 1.427918, 14.51803], [3.6398, 2.542753, 14.205521], [7.843186, 1.175772, 12.330776], [1.589241, 2.314938, 12.325919], [9.518793, 3.390649, 12.318811], [3.271286, 4.538797, 12.309397], [5.561069, 2.864157, 12.243132], [9.773735, 1.443051, 10.312772], [3.555663, 2.557548, 10.310429], [3.018496, 6.521258, 10.309527], [8.068948, -0.794145, 10.319727], [7.532706, 3.152142, 10.311895], [3.2583, 4.549671, 8.315192], [8.36277, -2.774949, 8.376005], [7.81982, 1.173662, 8.287928], [1.557225, 2.299153, 8.314351], [9.493583, 3.399131, 8.32227], [8.034234, -0.858632, 6.333166], [7.45816, 3.165548, 6.385601], [9.823359, 1.357946, 6.208597], [3.586606, 2.555467, 6.439233], [3.005374, 6.59059, 6.413145], [2.929672, 0.000649, 16.621423], [8.486824, 5.641503, 16.65861], [5.723965, -0.05929, 16.626921], [5.68282, 2.819727, 16.349415], [5.726137, 5.679814, 16.651539], [4.334776, 1.41667, 18.536471], [7.157062, -1.456867, 18.539143], [4.298951, 7.069868, 18.539163], [7.115899, 4.20454, 18.558048], [4.30022, -1.42845, 18.615641], [5.734222, 2.813724, -0.036573], [5.738046, 5.62807, -0.00704], [2.893748, 0.00898, -0.031183], [8.563837, 5.606424, -0.012494], [5.723972, -0.033286, -0.092451], [7.225994, 4.173914, 2.052697], [4.322664, -1.387409, 1.878958], [4.304139, 1.423778, 1.996959], [7.165413, -1.406386, 1.954082], [4.33992, 7.036807, 2.026751], [8.555426, 5.879719, 3.881234], [5.673601, 0.074427, 3.903747], [0.090654, -0.013987, 4.202512], [5.889107, 5.672801, 3.900451], [2.906894, -0.021335, 3.92683], [5.871164, 0.917747, 14.212627], [5.242271, 4.797115, 14.24271], [1.878369, 0.344613, 14.230054], [4.186077, -1.4009, 14.516825], [9.283816, 5.368553, 14.206076], [5.025399, 6.820335, 12.325687], [7.238334, 5.134395, 12.325289], [3.878005, 0.565192, 12.316946], [6.096349, -1.108256, 12.318178], [-0.0862, 0.039369, 12.234487], [4.136885, -1.378942, 10.312523], [9.202002, 5.380341, 10.312932], [5.845651, 0.879234, 10.315569], [5.252424, 4.852432, 10.314742], [1.885546, 0.328173, 10.31671], [6.086783, -1.089597, 8.319023], [5.534188, 2.87727, 8.385144], [5.001871, 6.837192, 8.296162], [7.210857, 5.143225, 8.301685], [3.851824, 0.573312, 8.309671], [5.196879, 4.859796, 6.348418], [1.86091, 0.351498, 6.349943], [4.151859, -1.381569, 6.08236], [9.206035, 5.407354, 6.421362], [5.808293, 0.900549, 6.413678], [7.509344, 2.357992, 3.888969]]}}], "run_times": ["r²SCAN equation of state in the DFT code (1 atoms): 5 s on 16 vCPUs (AMD EPYC).", "vibrations with the learned potential PET-OMat (108 atoms): 67 s on 16 vCPUs (Intel Xeon).", "search for sites, and vibrations, with the learned potential PET-OMat, 4 runs (88 to 108 atoms): 170 to 362 s each on 16 vCPUs (AMD EPYC).", "r²SCAN relaxation, 16 runs (88 to 108 atoms): 35 to 558 s each on 16 vCPUs (AMD EPYC, Intel Xeon).", "search for the boundary's structure with the learned potential PET-OMat, 3 runs (88 to 100 atoms): 37 to 52 s each on 16 vCPUs (Intel Xeon)."]}